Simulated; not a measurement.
{"material": "Ge in Ru at 800 K", "family": "solutes at the grain boundaries of liners, plugs and other chip metals", "design": {"metal": "Ru", "solute": "Ge", "kelvin": 800}, "subject": "A solute's segregation to high-angle grain boundaries of a metal", "method": "The DFT code: r²SCAN with PAW at 420 eV and Gaussian smearing of 0.2 eV, extrapolated to none, with spin where the host is Co, and a starting spin on solutes that may keep one. One solute lies in a crystal of 96 to 128 atoms, or at one of three high-angle boundaries in a periodic bicrystal of 80 to 112. The learned potential PET-OMat (or PET-MAD, for Ti, and for O and F in Co, Mo and W) picks up to four sites at each, and DFT relaxes them. The boundaries' widths, the harmonic vibrations and the thermal expansion come from such a potential. White and Coghlan's isotherm combines the sites. Each energy is corrected, from DFT's stress, for the strain that the cell would release if the grain could swell or the boundary widen. The boundary's stiffness is the potential's.", "check_against_measurements": {"summary": "No usable free energy of one solute was found measured in any of these metals, so the checks are on others. On fourteen pairs in Cu, Ni, Al, Pt and Nb, the change between two solutes was 0.28 eV off, against 0.46 for predicting no change, and on ten in Fe it was 0.55 against 0.35, mostly since P and S were 1.1 and 0.7 eV too strong, with nearly every large change in the right direction. The measured values were about 0.6 of ours, so the error grows with the strength. Four pairs in hcp metals were checked, which is too few for a verdict. Ca and Y in Mg (−0.37 and −0.25 eV) were near the −0.32 and −0.27 that we derived from single boundaries' profiles (Mouhib 2024, whose own value from the peak is about −0.16, and Robson 2016). Co and Cr in Zr were too strong by 1.2 and 0.5 eV, against tracer diffusion's −0.07 and 0 (Corvalán Moya 2007), and the cause is unchecked. In an as-grown Ru film, which needn't be at equilibrium, one impurity that segregates in our calculation wasn't enriched at the boundaries (Wang and co-workers). Nothing checks the deepest site or the added volume, and the clean boundaries' energies, which the reports print, failed a check against hot metals, by threefold in W and Mo.", "properties": {"free energy of segregation to the boundaries": {"bar": "unchecked", "least_change_taken_as_resolved": "0.7 eV"}}, "failed": {"a clean boundary's energy": "an error in a change of 0.60 in the logarithm, against a bar of 0.30 and 0.50 for predicting no change"}}, "limits": "Three ordered boundaries stand for a polycrystal's. The sites fill independently, so solutes neither attract nor repel one another, beyond their own images 5 to 10 Å away. Whether the solute would dissolve or precipitate isn't tested. A site is set aside if the boundary rebuilds around it and stays so without the solute. In the small cell one grain can slide about 1 Å towards a solute. Such sites are kept, and their number is rough. A solute with no preference comes out near −0.05 eV, since the sites that are counted can make several monolayers. The boundaries in Ti, hcp Co and Au include twins or other boundaries of low energy, since some that are more general rebuild in the potential. r²SCAN in the DFT code gives hcp Co a fault of −75 mJ/m², against a measured 27 (Korner 1983), and magnetises Pd, which is held nonmagnetic here. The causes are unchecked. A solute with spin starts from one state in each cell, and no lower one is sought. In test cells of non-magnetic metals, of which only Cu's had a grain boundary, other starts lowered none by more than 0.13 eV, except Co in Au (0.7 eV). At the twist boundaries of Ti and hcp Co, the k-mesh lacks some of the cell's symmetry along its long axis, which the DFT code may warn of. The effect wasn't measured.", "values": [{"property": "volume that one dissolved atom adds", "value": 0.906, "unit": "Å³"}, {"property": "free energy of segregation to the boundaries", "value": -0.711, "unit": "eV"}, {"property": "segregation energy at the deepest site that was calculated", "value": -0.91, "unit": "eV"}], "free_energy_of_segregation_eV_by_kelvin": {"400": -0.775, "500": -0.758, "600": -0.741, "700": -0.726, "800": -0.711, "900": -0.696}, "report": "Ru is hcp here, with a = 2.704 Å, c = 4.262 Å and a bulk modulus of 339 GPa.\nIn the grain, Ge (in place of one Ru, 12 neighbours at 2.66–2.73 Å and the next at 3.78) changes the volume by +0.91 Å³, or +7% of one Ru atom's. The learned potential PET-OMat relaxed that cell, and r²SCAN relaxed it further.\nThe energy to move one Ge from the grain to each site, without vibrations, so that a negative one attracts it. The learned potential PET-OMat picked and first relaxed these sites, and r²SCAN in the DFT code relaxed them further wherever its forces asked for that. A site's number names a place in that clean boundary, and is the same for every solute in this metal. Its count can take in other sites that are nearly alike.\n  Σ7(21-30) tilt, clean 1.90 J/m² at 0 K:\n    -0.91 eV, counted as 6.6 sites/nm² (in place of one Ru, 0.1 Å from site 1, 10 neighbours at 2.45–2.69 Å and the next at 3.52)\n    -0.90 eV, counted as 6.6 sites/nm² (in place of one Ru, 0.1 Å from site 2, 10 neighbours at 2.54–2.83 Å and the next at 3.63)\n    -0.49 eV, counted as 6.6 sites/nm² (in place of one Ru, 0.2 Å from site 3, 9 neighbours at 2.42–2.74 Å and the next at 3.29)\n  (11-22) twin, clean 0.77 J/m² at 0 K:\n    -0.36 eV, counted as 16.9 sites/nm² (in place of one Ru, 0.0 Å from site 1, with like sites only 2.50 Å apart, 11 neighbours at 2.52–2.79 Å and the next at 3.66)\n    -0.31 eV, counted as 8.5 sites/nm² (in place of one Ru, 0.1 Å from site 3, with like sites only 2.65 Å apart, 12 neighbours at 2.60–2.82 Å and the next at 3.72)\n    -0.09 eV, counted as 16.9 sites/nm² (in place of one Ru, 0.0 Å from site 2, with like sites only 2.65 Å apart, 12 neighbours at 2.62–2.75 Å and the next at 3.74)\n  Σ7(0001) twist, clean 1.19 J/m² at 0 K:\n    -0.77 eV, counted as 18.1 sites/nm² (in place of one Ru, 0.2 Å from site 6, 10 neighbours at 2.47–2.81 Å and the next at 3.19)\n    -0.28 eV, counted as 1.1 sites/nm² (in place of one Ru, with the grains slid, 12 neighbours at 2.64–2.73 Å and the next at 3.76)\nTo the three boundaries together, at 800 K and a quarter of a monolayer, the free energy of segregation is -0.71 eV. It would be -0.79 without the vibrations and thermal expansion, which are the learned potential's, on the structures that it relaxed.", "cells": [{"cell": "clean grain", "k_mesh": [5, 5, 5], "energy_eV": -565507.420461315, "stress_GPa": [[-0.1759, 0.0, -0.0], [0.0, -0.1759, -0.0], [-0.0, -0.0, -0.1115]], "total_site_moment_bohr_magnetons": 0.0, "start_made_by": "the ideal lattice", "start_angstrom": {"symbols": ["Ru", "Ru", "Ru", "Ru", "Ru", "Ru", "Ru", "Ru", "Ru", "Ru", "Ru", "Ru", "Ru", "Ru", "Ru", "Ru", "Ru", "Ru", "Ru", "Ru", "Ru", "Ru", "Ru", "Ru", "Ru", "Ru", "Ru", "Ru", "Ru", "Ru", "Ru", "Ru", "Ru", "Ru", "Ru", "Ru", "Ru", "Ru", "Ru", "Ru", "Ru", "Ru", "Ru", "Ru", "Ru", "Ru", "Ru", "Ru", "Ru", "Ru", "Ru", "Ru", "Ru", "Ru", "Ru", "Ru", "Ru", "Ru", "Ru", "Ru", "Ru", "Ru", "Ru", "Ru", "Ru", "Ru", "Ru", "Ru", "Ru", "Ru", "Ru", "Ru", "Ru", "Ru", "Ru", "Ru", "Ru", "Ru", "Ru", "Ru", "Ru", "Ru", "Ru", "Ru", "Ru", "Ru", "Ru", "Ru", "Ru", "Ru", "Ru", "Ru", "Ru", "Ru", "Ru", "Ru"], "cell": [[10.8148, 0.0, 0.0], [-5.4074, 9.365892, 0.0], [0.0, 0.0, 12.7848]], "positions": [[0.0, 0.0, 0.0], [0.0, 1.560982, 2.1308], [0.0, 0.0, 4.2616], [0.0, 1.560982, 6.3924], [0.0, 0.0, 8.5232], [0.0, 1.560982, 10.654], [-1.35185, 2.341473, 0.0], [-1.35185, 3.902455, 2.1308], [-1.35185, 2.341473, 4.2616], [-1.35185, 3.902455, 6.3924], [-1.35185, 2.341473, 8.5232], [-1.35185, 3.902455, 10.654], [-2.7037, 4.682946, 0.0], [-2.7037, 6.243928, 2.1308], [-2.7037, 4.682946, 4.2616], [-2.7037, 6.243928, 6.3924], [-2.7037, 4.682946, 8.5232], [-2.7037, 6.243928, 10.654], [-4.05555, 7.024419, 0.0], [-4.05555, 8.585401, 2.1308], [-4.05555, 7.024419, 4.2616], [-4.05555, 8.585401, 6.3924], [-4.05555, 7.024419, 8.5232], [-4.05555, 8.585401, 10.654], [2.7037, 0.0, 0.0], [2.7037, 1.560982, 2.1308], [2.7037, 0.0, 4.2616], [2.7037, 1.560982, 6.3924], [2.7037, 0.0, 8.5232], [2.7037, 1.560982, 10.654], [1.35185, 2.341473, 0.0], [1.35185, 3.902455, 2.1308], [1.35185, 2.341473, 4.2616], [1.35185, 3.902455, 6.3924], [1.35185, 2.341473, 8.5232], [1.35185, 3.902455, 10.654], [0.0, 4.682946, 0.0], [0.0, 6.243928, 2.1308], [0.0, 4.682946, 4.2616], [0.0, 6.243928, 6.3924], [0.0, 4.682946, 8.5232], [0.0, 6.243928, 10.654], [-1.35185, 7.024419, 0.0], [-1.35185, 8.585401, 2.1308], [-1.35185, 7.024419, 4.2616], [-1.35185, 8.585401, 6.3924], [-1.35185, 7.024419, 8.5232], [-1.35185, 8.585401, 10.654], [5.4074, 0.0, 0.0], [5.4074, 1.560982, 2.1308], [5.4074, 0.0, 4.2616], [5.4074, 1.560982, 6.3924], [5.4074, 0.0, 8.5232], [5.4074, 1.560982, 10.654], [4.05555, 2.341473, 0.0], [4.05555, 3.902455, 2.1308], [4.05555, 2.341473, 4.2616], [4.05555, 3.902455, 6.3924], [4.05555, 2.341473, 8.5232], [4.05555, 3.902455, 10.654], [2.7037, 4.682946, 0.0], [2.7037, 6.243928, 2.1308], [2.7037, 4.682946, 4.2616], [2.7037, 6.243928, 6.3924], [2.7037, 4.682946, 8.5232], [2.7037, 6.243928, 10.654], [1.35185, 7.024419, 0.0], [1.35185, 8.585401, 2.1308], [1.35185, 7.024419, 4.2616], [1.35185, 8.585401, 6.3924], [1.35185, 7.024419, 8.5232], [1.35185, 8.585401, 10.654], [8.1111, 0.0, 0.0], [8.1111, 1.560982, 2.1308], [8.1111, 0.0, 4.2616], [8.1111, 1.560982, 6.3924], [8.1111, 0.0, 8.5232], [8.1111, 1.560982, 10.654], [6.75925, 2.341473, 0.0], [6.75925, 3.902455, 2.1308], [6.75925, 2.341473, 4.2616], [6.75925, 3.902455, 6.3924], [6.75925, 2.341473, 8.5232], [6.75925, 3.902455, 10.654], [5.4074, 4.682946, 0.0], [5.4074, 6.243928, 2.1308], [5.4074, 4.682946, 4.2616], [5.4074, 6.243928, 6.3924], [5.4074, 4.682946, 8.5232], [5.4074, 6.243928, 10.654], [4.05555, 7.024419, 0.0], [4.05555, 8.585401, 2.1308], [4.05555, 7.024419, 4.2616], [4.05555, 8.585401, 6.3924], [4.05555, 7.024419, 8.5232], [4.05555, 8.585401, 10.654]]}, "relaxed_by_dft_angstrom": {"symbols": ["Ru", "Ru", "Ru", "Ru", "Ru", "Ru", "Ru", "Ru", "Ru", "Ru", "Ru", "Ru", "Ru", "Ru", "Ru", "Ru", "Ru", "Ru", "Ru", "Ru", "Ru", "Ru", "Ru", "Ru", "Ru", "Ru", "Ru", "Ru", "Ru", "Ru", "Ru", "Ru", "Ru", "Ru", "Ru", "Ru", "Ru", "Ru", "Ru", "Ru", "Ru", "Ru", "Ru", "Ru", "Ru", "Ru", "Ru", "Ru", "Ru", "Ru", "Ru", "Ru", "Ru", "Ru", "Ru", "Ru", "Ru", "Ru", "Ru", "Ru", "Ru", "Ru", "Ru", "Ru", "Ru", "Ru", "Ru", "Ru", "Ru", "Ru", "Ru", "Ru", "Ru", "Ru", "Ru", "Ru", "Ru", "Ru", "Ru", "Ru", "Ru", "Ru", "Ru", "Ru", "Ru", "Ru", "Ru", "Ru", "Ru", "Ru", "Ru", "Ru", "Ru", "Ru", "Ru", "Ru"], "cell": [[10.8148, 0.0, 0.0], [-5.4074, 9.365892, 0.0], [0.0, 0.0, 12.7848]], "positions": [[-0.0, -0.0, -0.0], [0.0, 1.560982, 2.1308], [-0.0, -0.0, 4.2616], [0.0, 1.560982, 6.3924], [-0.0, -0.0, 8.5232], [0.0, 1.560982, 10.654], [-1.35185, 2.341473, -0.0], [-1.35185, 3.902455, 2.1308], [-1.35185, 2.341473, 4.2616], [-1.35185, 3.902455, 6.3924], [-1.35185, 2.341473, 8.5232], [-1.35185, 3.902455, 10.654], [-2.7037, 4.682946, -0.0], [-2.7037, 6.243928, 2.1308], [-2.7037, 4.682946, 4.2616], [-2.7037, 6.243928, 6.3924], [-2.7037, 4.682946, 8.5232], [-2.7037, 6.243928, 10.654], [-4.05555, 7.024419, -0.0], [-4.05555, 8.585401, 2.1308], [-4.05555, 7.024419, 4.2616], [-4.05555, 8.585401, 6.3924], [-4.05555, 7.024419, 8.5232], [-4.05555, 8.585401, 10.654], [2.7037, -0.0, -0.0], [2.7037, 1.560982, 2.1308], [2.7037, -0.0, 4.2616], [2.7037, 1.560982, 6.3924], [2.7037, -0.0, 8.5232], [2.7037, 1.560982, 10.654], [1.35185, 2.341473, -0.0], [1.35185, 3.902455, 2.1308], [1.35185, 2.341473, 4.2616], [1.35185, 3.902455, 6.3924], [1.35185, 2.341473, 8.5232], [1.35185, 3.902455, 10.654], [-0.0, 4.682946, -0.0], [0.0, 6.243928, 2.1308], [-0.0, 4.682946, 4.2616], [0.0, 6.243928, 6.3924], [-0.0, 4.682946, 8.5232], [0.0, 6.243928, 10.654], [-1.35185, 7.024419, -0.0], [-1.35185, 8.585401, 2.1308], [-1.35185, 7.024419, 4.2616], [-1.35185, 8.585401, 6.3924], [-1.35185, 7.024419, 8.5232], [-1.35185, 8.585401, 10.654], [5.4074, -0.0, -0.0], [5.4074, 1.560982, 2.1308], [5.4074, -0.0, 4.2616], [5.4074, 1.560982, 6.3924], [5.4074, -0.0, 8.5232], [5.4074, 1.560982, 10.654], [4.05555, 2.341473, -0.0], [4.05555, 3.902455, 2.1308], [4.05555, 2.341473, 4.2616], [4.05555, 3.902455, 6.3924], [4.05555, 2.341473, 8.5232], [4.05555, 3.902455, 10.654], [2.7037, 4.682946, -0.0], [2.7037, 6.243928, 2.1308], [2.7037, 4.682946, 4.2616], [2.7037, 6.243928, 6.3924], [2.7037, 4.682946, 8.5232], [2.7037, 6.243928, 10.654], [1.35185, 7.024419, -0.0], [1.35185, 8.585401, 2.1308], [1.35185, 7.024419, 4.2616], [1.35185, 8.585401, 6.3924], [1.35185, 7.024419, 8.5232], [1.35185, 8.585401, 10.654], [8.1111, -0.0, -0.0], [8.1111, 1.560982, 2.1308], [8.1111, -0.0, 4.2616], [8.1111, 1.560982, 6.3924], [8.1111, -0.0, 8.5232], [8.1111, 1.560982, 10.654], [6.75925, 2.341473, -0.0], [6.75925, 3.902455, 2.1308], [6.75925, 2.341473, 4.2616], [6.75925, 3.902455, 6.3924], [6.75925, 2.341473, 8.5232], [6.75925, 3.902455, 10.654], [5.4074, 4.682946, -0.0], [5.4074, 6.243928, 2.1308], [5.4074, 4.682946, 4.2616], [5.4074, 6.243928, 6.3924], [5.4074, 4.682946, 8.5232], [5.4074, 6.243928, 10.654], [4.05555, 7.024419, -0.0], [4.05555, 8.585401, 2.1308], [4.05555, 7.024419, 4.2616], [4.05555, 8.585401, 6.3924], [4.05555, 7.024419, 8.5232], [4.05555, 8.585401, 10.654]]}}, {"cell": "grain with one Ge", "site": "in place of one Ru, 12 neighbours at 2.66–2.73 Å and the next at 3.78", "energy_from_the_grain_eV": 0.0, "k_mesh": [5, 5, 5], "energy_eV": -563919.4078732334, "stress_GPa": [[-0.3107, -0.0, -0.0], [-0.0, -0.3107, -0.0], [-0.0, -0.0, -0.5532]], "total_site_moment_bohr_magnetons": 0.0, "start_made_by": "relaxation in the learned potential PET-OMat", "start_angstrom": {"symbols": ["Ge", "Ru", "Ru", "Ru", "Ru", "Ru", "Ru", "Ru", "Ru", "Ru", "Ru", "Ru", "Ru", "Ru", "Ru", "Ru", "Ru", "Ru", "Ru", "Ru", "Ru", "Ru", "Ru", "Ru", "Ru", "Ru", "Ru", "Ru", "Ru", "Ru", "Ru", "Ru", "Ru", "Ru", "Ru", "Ru", "Ru", "Ru", "Ru", "Ru", "Ru", "Ru", "Ru", "Ru", "Ru", "Ru", "Ru", "Ru", "Ru", "Ru", "Ru", "Ru", "Ru", "Ru", "Ru", "Ru", "Ru", "Ru", "Ru", "Ru", "Ru", "Ru", "Ru", "Ru", "Ru", "Ru", "Ru", "Ru", "Ru", "Ru", "Ru", "Ru", "Ru", "Ru", "Ru", "Ru", "Ru", "Ru", "Ru", "Ru", "Ru", "Ru", "Ru", "Ru", "Ru", "Ru", "Ru", "Ru", "Ru", "Ru", "Ru", "Ru", "Ru", "Ru", "Ru", "Ru"], "cell": [[10.8148, 0.0, 0.0], [-5.4074, 9.365892, 0.0], [0.0, 0.0, 12.7848]], "positions": [[0.000944, 0.003896, 0.004883], [0.000944, 1.569014, 2.157515], [0.000944, 0.003896, 4.255411], [0.000944, 1.561948, 6.397283], [0.000944, 0.003896, 8.539155], [0.000944, 1.569014, 10.637051], [-1.375662, 2.364238, 0.004883], [-1.350588, 3.908065, 2.140101], [-1.352864, 2.347096, 4.271351], [-1.351084, 3.908027, 6.397283], [-1.352864, 2.347096, 8.523215], [-1.350588, 3.908065, 10.654466], [-2.698263, 4.689437, 0.004883], [-2.701113, 6.247242, 2.140101], [-2.702569, 4.68695, 4.267044], [-2.701394, 6.246832, 6.397283], [-2.702569, 4.68695, 8.527522], [-2.701113, 6.247242, 10.654466], [-4.050643, 6.997442, 0.004883], [-4.051025, 8.58723, 2.157515], [-4.05409, 7.025756, 4.271351], [-4.057143, 8.590762, 6.397283], [-4.05409, 7.025756, 8.523215], [-4.051025, 8.58723, 10.637051], [2.733363, 0.015901, 0.004883], [2.703595, 1.564273, 2.137747], [2.707118, 0.004729, 4.271351], [2.703529, 1.564235, 6.397283], [2.707118, 0.004729, 8.523215], [2.703595, 1.564273, 10.65682], [1.37755, 2.364238, 0.004883], [1.352476, 3.908065, 2.140101], [1.354752, 2.347096, 4.271351], [1.352972, 3.908027, 6.397283], [1.354752, 2.347096, 8.523215], [1.352476, 3.908065, 10.654466], [0.000944, 4.684679, 0.004883], [0.000944, 6.247824, 2.135021], [0.000944, 4.688298, 4.266853], [0.000944, 6.247824, 6.397283], [0.000944, 4.688298, 8.527714], [0.000944, 6.247824, 10.659545], [-1.352779, 7.029397, 0.004883], [-1.349581, 8.588165, 2.140101], [-1.349646, 7.027588, 4.266853], [-1.349366, 8.588614, 6.397283], [-1.349646, 7.027588, 8.527714], [-1.349581, 8.588165, 10.654466], [5.408344, -0.001292, 0.004883], [5.408344, 1.565699, 2.137876], [5.408344, 0.003681, 4.267044], [5.408344, 1.565241, 6.397283], [5.408344, 0.003681, 8.527522], [5.408344, 1.565699, 10.65669], [4.055158, 2.344598, 0.004883], [4.057204, 3.905941, 2.137876], [4.055167, 2.344603, 4.266623], [4.056808, 3.90617, 6.397283], [4.055167, 2.344603, 8.527943], [4.057204, 3.905941, 10.65669], [2.700151, 4.689437, 0.004883], [2.703001, 6.247242, 2.140101], [2.704457, 4.68695, 4.267044], [2.703282, 6.246832, 6.397283], [2.704457, 4.68695, 8.527522], [2.703001, 6.247242, 10.654466], [1.354667, 7.029397, 0.004883], [1.351468, 8.588165, 2.140101], [1.351534, 7.027588, 4.266853], [1.351254, 8.588614, 6.397283], [1.351534, 7.027588, 8.527714], [1.351468, 8.588165, 10.654466], [8.083325, 0.015901, 0.004883], [8.113093, 1.564273, 2.137747], [8.10957, 0.004729, 4.271351], [8.113159, 1.564235, 6.397283], [8.10957, 0.004729, 8.523215], [8.113093, 1.564273, 10.65682], [6.76153, 2.344598, 0.004883], [6.759484, 3.905941, 2.137876], [6.761521, 2.344603, 4.266623], [6.75988, 3.90617, 6.397283], [6.761521, 2.344603, 8.527943], [6.759484, 3.905941, 10.65669], [5.408344, 4.688385, 0.004883], [5.408344, 6.249035, 2.137747], [5.408344, 4.688375, 4.266623], [5.408344, 6.249112, 6.397283], [5.408344, 4.688375, 8.527943], [5.408344, 6.249035, 10.65682], [4.052531, 6.997442, 0.004883], [4.052913, 8.58723, 2.157515], [4.055978, 7.025756, 4.271351], [4.059031, 8.590762, 6.397283], [4.055978, 7.025756, 8.523215], [4.052913, 8.58723, 10.637051]]}, "relaxed_by_dft_angstrom": {"symbols": ["Ge", "Ru", "Ru", "Ru", "Ru", "Ru", "Ru", "Ru", "Ru", "Ru", "Ru", "Ru", "Ru", "Ru", "Ru", "Ru", "Ru", "Ru", "Ru", "Ru", "Ru", "Ru", "Ru", "Ru", "Ru", "Ru", "Ru", "Ru", "Ru", "Ru", "Ru", "Ru", "Ru", "Ru", "Ru", "Ru", "Ru", "Ru", "Ru", "Ru", "Ru", "Ru", "Ru", "Ru", "Ru", "Ru", "Ru", "Ru", "Ru", "Ru", "Ru", "Ru", "Ru", "Ru", "Ru", "Ru", "Ru", "Ru", "Ru", "Ru", "Ru", "Ru", "Ru", "Ru", "Ru", "Ru", "Ru", "Ru", "Ru", "Ru", "Ru", "Ru", "Ru", "Ru", "Ru", "Ru", "Ru", "Ru", "Ru", "Ru", "Ru", "Ru", "Ru", "Ru", "Ru", "Ru", "Ru", "Ru", "Ru", "Ru", "Ru", "Ru", "Ru", "Ru", "Ru", "Ru"], "cell": [[10.8148, 0.0, 0.0], [-5.4074, 9.365892, 0.0], [0.0, 0.0, 12.7848]], "positions": [[0.000944, 0.003896, 0.004883], [0.000944, 1.569958, 2.160304], [0.000944, 0.003896, 4.258883], [0.000944, 1.563234, 6.397283], [0.000944, 0.003896, 8.535683], [0.000944, 1.569958, 10.634262], [-1.373855, 2.361711, 0.004883], [-1.35257, 3.906879, 2.139182], [-1.354398, 2.348525, 4.27035], [-1.352452, 3.907524, 6.397283], [-1.354398, 2.348525, 8.524216], [-1.35257, 3.906879, 10.655384], [-2.700049, 4.688405, 0.004883], [-2.703131, 6.246119, 2.139182], [-2.702903, 4.686758, 4.269418], [-2.702514, 6.245899, 6.397283], [-2.702903, 4.686758, 8.525148], [-2.703131, 6.246119, 10.655384], [-4.051928, 7.00027, 0.004883], [-4.050207, 8.586758, 2.160304], [-4.053619, 7.023714, 4.27035], [-4.05603, 8.590119, 6.397283], [-4.053619, 7.023714, 8.524216], [-4.050207, 8.586758, 10.634262], [2.730271, 0.0156, 0.004883], [2.706998, 1.566237, 2.138114], [2.709123, 0.005342, 4.27035], [2.702901, 1.563872, 6.397283], [2.709123, 0.005342, 8.524216], [2.706998, 1.566237, 10.656453], [1.375743, 2.361711, 0.004883], [1.354458, 3.906879, 2.139182], [1.356286, 2.348525, 4.27035], [1.35434, 3.907524, 6.397283], [1.356286, 2.348525, 8.524216], [1.354458, 3.906879, 10.655384], [0.000944, 4.682571, 0.004883], [0.000944, 6.247824, 2.13561], [0.000944, 4.687073, 4.264827], [0.000944, 6.247824, 6.397283], [0.000944, 4.687073, 8.529739], [0.000944, 6.247824, 10.658956], [-1.354605, 7.030451, 0.004883], [-1.349617, 8.590475, 2.139182], [-1.350706, 7.0282, 4.264827], [-1.349118, 8.59005, 6.397283], [-1.350706, 7.0282, 8.529739], [-1.349617, 8.590475, 10.655384], [5.408344, 0.000771, 0.004883], [5.408344, 1.564545, 2.138608], [5.408344, 0.004066, 4.269418], [5.408344, 1.565702, 6.397283], [5.408344, 0.004066, 8.525148], [5.408344, 1.564545, 10.655958], [4.052736, 2.3432, 0.004883], [4.056205, 3.906518, 2.138608], [4.053562, 2.343677, 4.26517], [4.057208, 3.905939, 6.397283], [4.053562, 2.343677, 8.529396], [4.056205, 3.906518, 10.655958], [2.701937, 4.688405, 0.004883], [2.705019, 6.246119, 2.139182], [2.704791, 4.686758, 4.269418], [2.704402, 6.245899, 6.397283], [2.704791, 4.686758, 8.525148], [2.705019, 6.246119, 10.655384], [1.356493, 7.030451, 0.004883], [1.351505, 8.590475, 2.139182], [1.352594, 7.0282, 4.264827], [1.351006, 8.59005, 6.397283], [1.352594, 7.0282, 8.529739], [1.351505, 8.590475, 10.655384], [8.086417, 0.0156, 0.004883], [8.10969, 1.566237, 2.138114], [8.107565, 0.005342, 4.27035], [8.113787, 1.563872, 6.397283], [8.107565, 0.005342, 8.524216], [8.10969, 1.566237, 10.656453], [6.763952, 2.3432, 0.004883], [6.760483, 3.906518, 2.138608], [6.763126, 2.343677, 4.26517], [6.75948, 3.905939, 6.397283], [6.763126, 2.343677, 8.529396], [6.760483, 3.906518, 10.655958], [5.408344, 4.691182, 0.004883], [5.408344, 6.245107, 2.138114], [5.408344, 4.690228, 4.26517], [5.408344, 6.249837, 6.397283], [5.408344, 4.690228, 8.529396], [5.408344, 6.245107, 10.656453], [4.053816, 7.00027, 0.004883], [4.052095, 8.586758, 2.160304], [4.055507, 7.023714, 4.27035], [4.057918, 8.590119, 6.397283], [4.055507, 7.023714, 8.524216], [4.052095, 8.586758, 10.634262]]}}, {"cell": "clean Σ7(21-30) tilt boundary", "k_mesh": [4, 5, 2], "energy_eV": -518367.3519199305, "stress_GPa": [[-1.9468, 0.0, -0.1943], [0.0, -1.3993, 0.0], [-0.1943, 0.0, 0.2941]], "total_site_moment_bohr_magnetons": 0.0, "start_made_by": "relaxation in the learned potential PET-OMat", "start_angstrom": {"symbols": ["Ru", "Ru", "Ru", "Ru", "Ru", "Ru", "Ru", "Ru", "Ru", "Ru", "Ru", "Ru", "Ru", "Ru", "Ru", "Ru", "Ru", "Ru", "Ru", "Ru", "Ru", "Ru", "Ru", "Ru", "Ru", "Ru", "Ru", "Ru", "Ru", "Ru", "Ru", "Ru", "Ru", "Ru", "Ru", "Ru", "Ru", "Ru", "Ru", "Ru", "Ru", "Ru", "Ru", "Ru", "Ru", "Ru", "Ru", "Ru", "Ru", "Ru", "Ru", "Ru", "Ru", "Ru", "Ru", "Ru", "Ru", "Ru", "Ru", "Ru", "Ru", "Ru", "Ru", "Ru", "Ru", "Ru", "Ru", "Ru", "Ru", "Ru", "Ru", "Ru", "Ru", "Ru", "Ru", "Ru", "Ru", "Ru", "Ru", "Ru", "Ru", "Ru", "Ru", "Ru", "Ru", "Ru", "Ru", "Ru"], "cell": [[8.5232, 0.0, 0.0], [0.0, 7.153318, 0.0], [1.70464, 0.0, 19.963102]], "positions": [[2.776011, 2.467743, 15.39918], [4.81435, 0.773659, 15.719902], [2.808859, 4.809463, 16.422258], [4.910156, 3.308868, 16.615351], [2.728512, 0.270566, 17.133561], [4.891483, 5.930057, 17.470215], [2.756211, 2.788362, 18.078582], [4.881137, 1.284975, 18.338855], [2.767071, 5.379304, 18.95498], [4.892705, 3.832356, 19.229319], [2.755168, 0.773532, 19.828741], [3.191268, 6.391709, 0.158224], [1.053731, 3.332886, 0.757645], [3.179365, 1.785938, 1.031984], [1.065299, 5.880266, 1.648109], [3.190225, 4.376879, 1.908382], [1.054953, 1.235184, 2.516749], [3.217925, 6.894676, 2.853404], [1.03628, 3.856374, 3.371614], [3.137577, 2.355778, 3.564706], [1.132086, 6.391582, 4.267062], [3.170425, 4.697498, 4.587784], [1.891945, 6.044402, 14.569336], [4.115206, 4.350318, 14.248614], [1.859097, 1.232805, 13.546257], [4.0194, 6.885527, 13.353165], [1.939445, 3.847225, 12.834955], [4.038073, 2.353398, 12.4983], [1.911745, 6.365021, 11.889934], [4.048419, 4.861634, 11.62966], [1.900885, 1.802645, 11.013536], [4.036851, 0.255697, 10.739197], [1.912788, 4.350191, 10.139775], [4.033648, 2.81505, 9.847189], [1.909585, 6.909545, 9.247768], [4.045551, 5.362597, 8.973429], [1.898017, 2.303607, 8.357304], [4.034691, 0.800221, 8.097031], [1.908363, 4.811843, 7.488664], [4.006992, 3.318017, 7.15201], [1.927036, 0.279715, 6.6338], [4.087339, 5.932437, 6.440707], [1.83123, 2.814923, 5.738351], [4.054491, 1.120839, 5.417629], [7.037611, 2.467743, 15.39918], [9.07595, 0.773659, 15.719902], [7.070459, 4.809463, 16.422258], [9.171756, 3.308868, 16.615351], [6.990112, 0.270566, 17.133561], [9.153083, 5.930057, 17.470215], [7.017811, 2.788362, 18.078582], [9.142737, 1.284975, 18.338855], [7.028671, 5.379304, 18.95498], [9.154305, 3.832356, 19.229319], [7.016768, 0.773532, 19.828741], [7.452868, 6.391709, 0.158224], [5.315331, 3.332886, 0.757645], [7.440965, 1.785938, 1.031984], [5.326899, 5.880266, 1.648109], [7.451825, 4.376879, 1.908382], [5.316553, 1.235184, 2.516749], [7.479525, 6.894676, 2.853404], [5.29788, 3.856374, 3.371614], [7.399177, 2.355778, 3.564706], [5.393686, 6.391582, 4.267062], [7.432025, 4.697498, 4.587784], [6.153545, 6.044402, 14.569336], [8.376806, 4.350318, 14.248614], [6.120697, 1.232805, 13.546257], [8.281, 6.885527, 13.353165], [6.201045, 3.847225, 12.834955], [8.299673, 2.353398, 12.4983], [6.173345, 6.365021, 11.889934], [8.310019, 4.861634, 11.62966], [6.162485, 1.802645, 11.013536], [8.298451, 0.255697, 10.739197], [6.174388, 4.350191, 10.139775], [8.295248, 2.81505, 9.847189], [6.171185, 6.909545, 9.247768], [8.307151, 5.362597, 8.973429], [6.159617, 2.303607, 8.357304], [8.296291, 0.800221, 8.097031], [6.169963, 4.811843, 7.488664], [8.268592, 3.318017, 7.15201], [6.188636, 0.279715, 6.6338], [8.348939, 5.932437, 6.440707], [6.09283, 2.814923, 5.738351], [8.316091, 1.120839, 5.417629]]}, "relaxed_by_dft_angstrom": {"symbols": ["Ru", "Ru", "Ru", "Ru", "Ru", "Ru", "Ru", "Ru", "Ru", "Ru", "Ru", "Ru", "Ru", "Ru", "Ru", "Ru", "Ru", "Ru", "Ru", "Ru", "Ru", "Ru", "Ru", "Ru", "Ru", "Ru", "Ru", "Ru", "Ru", "Ru", "Ru", "Ru", "Ru", "Ru", "Ru", "Ru", "Ru", "Ru", "Ru", "Ru", "Ru", "Ru", "Ru", "Ru", "Ru", "Ru", "Ru", "Ru", "Ru", "Ru", "Ru", "Ru", "Ru", "Ru", "Ru", "Ru", "Ru", "Ru", "Ru", "Ru", "Ru", "Ru", "Ru", "Ru", "Ru", "Ru", "Ru", "Ru", "Ru", "Ru", "Ru", "Ru", "Ru", "Ru", "Ru", "Ru", "Ru", "Ru", "Ru", "Ru", "Ru", "Ru", "Ru", "Ru", "Ru", "Ru", "Ru", "Ru"], "cell": [[8.5232, 0.0, 0.0], [0.0, 7.153318, 0.0], [1.70464, 0.0, 19.963102]], "positions": [[2.792939, 2.470579, 15.385663], [4.820038, 0.774963, 15.722525], [2.79721, 4.809615, 16.422747], [4.915034, 3.316141, 16.624051], [2.727698, 0.266132, 17.116726], [4.895806, 5.927528, 17.459346], [2.752251, 2.7919, 18.072593], [4.882865, 1.288611, 18.333454], [2.772863, 5.387952, 18.953972], [4.893718, 3.840813, 19.221853], [2.755332, 0.76991, 19.826138], [3.191104, 6.395331, 0.160826], [1.052719, 3.324428, 0.765111], [3.173573, 1.777289, 1.032992], [1.063571, 5.87663, 1.65351], [3.194185, 4.373341, 1.914371], [1.05063, 1.237713, 2.527618], [3.218738, 6.89911, 2.870238], [1.031402, 3.849101, 3.362913], [3.149226, 2.355627, 3.564217], [1.126398, 6.390279, 4.264439], [3.153497, 4.694662, 4.601301], [1.875017, 6.047238, 14.582852], [4.109518, 4.351622, 14.24599], [1.870746, 1.232956, 13.545768], [4.014522, 6.8928, 13.344464], [1.940258, 3.842791, 12.851789], [4.03375, 2.350869, 12.509169], [1.915705, 6.368559, 11.895922], [4.046691, 4.86527, 11.635061], [1.895093, 1.811293, 11.014543], [4.035839, 0.264154, 10.746662], [1.912624, 4.346569, 10.142377], [4.033812, 2.818672, 9.844587], [1.910598, 6.901087, 9.240302], [4.051343, 5.353948, 8.972421], [1.899745, 2.299971, 8.351903], [4.030731, 0.796682, 8.091042], [1.912686, 4.814372, 7.477795], [4.006178, 3.322451, 7.135175], [1.931914, 0.272442, 6.6425], [4.07569, 5.932286, 6.441196], [1.836918, 2.81362, 5.740974], [4.071419, 1.118003, 5.404112], [7.054539, 2.470579, 15.385663], [9.081638, 0.774963, 15.722525], [7.05881, 4.809615, 16.422747], [9.176634, 3.316141, 16.624051], [6.989298, 0.266132, 17.116726], [9.157406, 5.927528, 17.459346], [7.013851, 2.7919, 18.072593], [9.144465, 1.288611, 18.333454], [7.034463, 5.387952, 18.953972], [9.155318, 3.840813, 19.221853], [7.016932, 0.76991, 19.826138], [7.452704, 6.395331, 0.160826], [5.314319, 3.324428, 0.765111], [7.435173, 1.777289, 1.032992], [5.325171, 5.87663, 1.65351], [7.455785, 4.373341, 1.914371], [5.31223, 1.237713, 2.527618], [7.480338, 6.89911, 2.870238], [5.293002, 3.849101, 3.362913], [7.410826, 2.355627, 3.564217], [5.387998, 6.390279, 4.264439], [7.415097, 4.694662, 4.601301], [6.136617, 6.047238, 14.582852], [8.371118, 4.351622, 14.24599], [6.132346, 1.232956, 13.545768], [8.276122, 6.8928, 13.344464], [6.201858, 3.842791, 12.851789], [8.29535, 2.350869, 12.509169], [6.177305, 6.368559, 11.895922], [8.308291, 4.86527, 11.635061], [6.156693, 1.811293, 11.014543], [8.297439, 0.264154, 10.746662], [6.174224, 4.346569, 10.142377], [8.295412, 2.818672, 9.844587], [6.172198, 6.901087, 9.240302], [8.312943, 5.353948, 8.972421], [6.161345, 2.299971, 8.351903], [8.292331, 0.796682, 8.091042], [6.174286, 4.814372, 7.477795], [8.267778, 3.322451, 7.135175], [6.193514, 0.272442, 6.6425], [8.33729, 5.932286, 6.441196], [6.098518, 2.81362, 5.740974], [8.333019, 1.118003, 5.404112]]}}, {"cell": "Σ7(21-30) tilt boundary with one Ge", "site": "in place of one Ru, 0.1 Å from site 1, 10 neighbours at 2.45–2.69 Å and the next at 3.52", "energy_from_the_grain_eV": -0.91, "k_mesh": [4, 5, 2], "energy_eV": -516780.2481770367, "stress_GPa": [[-2.1327, -0.0323, -0.1966], [-0.0323, -1.4677, -0.2933], [-0.1966, -0.2933, 0.7212]], "total_site_moment_bohr_magnetons": 0.0, "start_made_by": "relaxation in the learned potential PET-OMat", "start_angstrom": {"symbols": ["Ru", "Ru", "Ge", "Ru", "Ru", "Ru", "Ru", "Ru", "Ru", "Ru", "Ru", "Ru", "Ru", "Ru", "Ru", "Ru", "Ru", "Ru", "Ru", "Ru", "Ru", "Ru", "Ru", "Ru", "Ru", "Ru", "Ru", "Ru", "Ru", "Ru", "Ru", "Ru", "Ru", "Ru", "Ru", "Ru", "Ru", "Ru", "Ru", "Ru", "Ru", "Ru", "Ru", "Ru", "Ru", "Ru", "Ru", "Ru", "Ru", "Ru", "Ru", "Ru", "Ru", "Ru", "Ru", "Ru", "Ru", "Ru", "Ru", "Ru", "Ru", "Ru", "Ru", "Ru", "Ru", "Ru", "Ru", "Ru", "Ru", "Ru", "Ru", "Ru", "Ru", "Ru", "Ru", "Ru", "Ru", "Ru", "Ru", "Ru", "Ru", "Ru", "Ru", "Ru", "Ru", "Ru", "Ru", "Ru"], "cell": [[8.5232, 0.0, 0.0], [0.0, 7.153318, 0.0], [1.70464, 0.0, 19.963102]], "positions": [[2.785695, 2.489925, 15.333586], [4.828534, 0.796926, 15.724785], [2.839161, 4.830636, 16.511445], [4.95153, 3.321916, 16.632121], [2.729483, 0.312828, 17.083173], [4.926599, 5.938701, 17.443059], [2.764705, 2.779572, 18.089619], [4.895028, 1.299965, 18.334777], [2.77454, 5.391221, 18.98324], [4.907728, 3.849285, 19.21618], [2.762336, 0.780561, 19.811299], [3.201852, 6.400244, 0.156625], [1.062056, 3.334199, 0.756382], [3.181803, 1.783745, 1.033297], [1.071141, 5.883705, 1.642188], [3.202502, 4.377779, 1.914703], [1.058462, 1.24216, 2.528234], [3.223866, 6.903817, 2.868891], [1.03762, 3.854486, 3.363654], [3.153752, 2.358648, 3.568624], [1.130533, 6.396806, 4.267243], [3.158244, 4.697891, 4.60264], [1.848494, 6.061441, 14.65223], [4.10018, 4.351095, 14.275199], [1.871009, 1.209254, 13.558789], [4.004012, 6.877982, 13.368895], [1.93178, 3.834586, 12.872697], [4.023491, 2.346347, 12.523313], [1.906581, 6.355801, 11.91678], [4.035319, 4.856245, 11.648552], [1.884783, 1.807026, 11.032501], [4.025633, 0.260048, 10.766693], [1.904861, 4.34158, 10.152111], [4.024396, 2.814484, 9.855087], [1.903533, 6.897161, 9.255708], [4.043145, 5.350415, 8.984259], [1.892957, 2.295404, 8.361242], [4.023149, 0.793127, 8.103201], [1.907346, 4.812416, 7.491284], [4.001229, 3.318778, 7.146802], [1.925947, 0.270419, 6.651759], [4.069915, 5.92969, 6.447575], [1.835015, 2.816124, 5.746472], [4.064987, 1.117844, 5.414912], [7.060044, 2.477431, 15.380104], [9.053242, 0.786244, 15.729787], [7.065675, 4.811976, 16.42075], [9.185538, 3.336495, 16.60555], [6.994065, 0.277272, 17.119947], [9.163207, 5.940604, 17.419074], [7.032178, 2.800196, 18.073236], [9.147655, 1.302564, 18.330615], [7.050577, 5.397181, 18.951518], [9.16013, 3.848416, 19.216763], [7.026546, 0.777264, 19.827855], [7.458313, 6.405892, 0.159153], [5.322083, 3.333681, 0.761029], [7.443195, 1.78668, 1.032361], [5.332906, 5.882707, 1.652381], [7.462013, 4.377438, 1.912959], [5.32013, 1.2434, 2.52992], [7.487137, 6.903748, 2.868291], [5.299445, 3.853294, 3.36408], [7.418919, 2.359574, 3.568346], [5.391453, 6.397343, 4.267867], [7.420452, 4.698843, 4.602453], [6.129222, 6.054799, 14.593604], [8.349173, 4.358448, 14.239082], [6.124211, 1.22965, 13.548842], [8.26741, 6.88868, 13.354434], [6.183609, 3.841347, 12.859865], [8.28492, 2.345949, 12.525843], [6.168263, 6.362658, 11.906744], [8.299284, 4.855992, 11.642828], [6.146558, 1.808897, 11.023438], [8.289905, 0.25841, 10.759949], [6.164142, 4.342686, 10.151353], [8.287712, 2.814207, 9.855266], [6.163264, 6.898024, 9.251829], [8.305018, 5.351345, 8.981696], [6.15444, 2.295867, 8.359902], [8.286137, 0.792856, 8.102212], [6.168158, 4.812369, 7.48821], [8.262836, 3.318727, 7.14644], [6.187425, 0.270308, 6.650954], [8.332809, 5.929074, 6.447771], [6.097125, 2.815769, 5.745407], [8.327437, 1.116764, 5.414108]]}, "relaxed_by_dft_angstrom": {"symbols": ["Ru", "Ru", "Ge", "Ru", "Ru", "Ru", "Ru", "Ru", "Ru", "Ru", "Ru", "Ru", "Ru", "Ru", "Ru", "Ru", "Ru", "Ru", "Ru", "Ru", "Ru", "Ru", "Ru", "Ru", "Ru", "Ru", "Ru", "Ru", "Ru", "Ru", "Ru", "Ru", "Ru", "Ru", "Ru", "Ru", "Ru", "Ru", "Ru", "Ru", "Ru", "Ru", "Ru", "Ru", "Ru", "Ru", "Ru", "Ru", "Ru", "Ru", "Ru", "Ru", "Ru", "Ru", "Ru", "Ru", "Ru", "Ru", "Ru", "Ru", "Ru", "Ru", "Ru", "Ru", "Ru", "Ru", "Ru", "Ru", "Ru", "Ru", "Ru", "Ru", "Ru", "Ru", "Ru", "Ru", "Ru", "Ru", "Ru", "Ru", "Ru", "Ru", "Ru", "Ru", "Ru", "Ru", "Ru", "Ru"], "cell": [[8.5232, 0.0, 0.0], [0.0, 7.153318, 0.0], [1.70464, 0.0, 19.963102]], "positions": [[2.772153, 2.501785, 15.337231], [4.825994, 0.801926, 15.718982], [2.841979, 4.830028, 16.54526], [4.941797, 3.336884, 16.629717], [2.726049, 0.310323, 17.088449], [4.926106, 5.947614, 17.448712], [2.759673, 2.782056, 18.087068], [4.885421, 1.304725, 18.327319], [2.769908, 5.393337, 18.994841], [4.904547, 3.850278, 19.219785], [2.757668, 0.783695, 19.812086], [3.196731, 6.406586, 0.160424], [1.058554, 3.342222, 0.751831], [3.175765, 1.788297, 1.033338], [1.067605, 5.885369, 1.64476], [3.199694, 4.381863, 1.912184], [1.054048, 1.246097, 2.534644], [3.221137, 6.904732, 2.870292], [1.0373, 3.85407, 3.36416], [3.157406, 2.361488, 3.566961], [1.128687, 6.398106, 4.265686], [3.157967, 4.700367, 4.599304], [1.870704, 6.061082, 14.666532], [4.096752, 4.33893, 14.277149], [1.881117, 1.200259, 13.563405], [4.00896, 6.866643, 13.367705], [1.933565, 3.831612, 12.864322], [4.03011, 2.337487, 12.515319], [1.911606, 6.346941, 11.909986], [4.041802, 4.847769, 11.644093], [1.887804, 1.797764, 11.031711], [4.032258, 0.252961, 10.764684], [1.911864, 4.335582, 10.153281], [4.027652, 2.807312, 9.850306], [1.906403, 6.89419, 9.256964], [4.046499, 5.345941, 8.985465], [1.894593, 2.287634, 8.360176], [4.026315, 0.787364, 8.103879], [1.908799, 4.806798, 7.489348], [4.004408, 3.312969, 7.14757], [1.92633, 0.264863, 6.652347], [4.075515, 5.924199, 6.448117], [1.836839, 2.814355, 5.745964], [4.059965, 1.115714, 5.418556], [7.041988, 2.485571, 15.38405], [9.063909, 0.800201, 15.725303], [7.064054, 4.83499, 16.413097], [9.168057, 3.35732, 16.607391], [6.991914, 0.288681, 17.112018], [9.148517, 5.949662, 17.424044], [7.028229, 2.809902, 18.077532], [9.149512, 1.30855, 18.32143], [7.046038, 5.399246, 18.955966], [9.148185, 3.849339, 19.219939], [7.022754, 0.78433, 19.823408], [7.452303, 6.410402, 0.167744], [5.318276, 3.333736, 0.759864], [7.441359, 1.791151, 1.030949], [5.327826, 5.885364, 1.655385], [7.459575, 4.383768, 1.912019], [5.316528, 1.246812, 2.523902], [7.483841, 6.903952, 2.868657], [5.298139, 3.856877, 3.364583], [7.415057, 2.361434, 3.566332], [5.388953, 6.401732, 4.265022], [7.421817, 4.700095, 4.597586], [6.133061, 6.054746, 14.584214], [8.363296, 4.35962, 14.233794], [6.127301, 1.229607, 13.545561], [8.276277, 6.87588, 13.358875], [6.182757, 3.839984, 12.86737], [8.293373, 2.33985, 12.526375], [6.1744, 6.355741, 11.901056], [8.306035, 4.849538, 11.640149], [6.149427, 1.802764, 11.021835], [8.294637, 0.251386, 10.760415], [6.170889, 4.338142, 10.149795], [8.290229, 2.80684, 9.852302], [6.167228, 6.893035, 9.250941], [8.309515, 5.347328, 8.981186], [6.157831, 2.290149, 8.358101], [8.289337, 0.787286, 8.102312], [6.169766, 4.806824, 7.491511], [8.266301, 3.315204, 7.148213], [6.187236, 0.268759, 6.649857], [8.333536, 5.92475, 6.447718], [6.09743, 2.816458, 5.745351], [8.326147, 1.116128, 5.412576]]}}, {"cell": "Σ7(21-30) tilt boundary with one Ge", "site": "in place of one Ru, 0.1 Å from site 2, 10 neighbours at 2.54–2.83 Å and the next at 3.63", "energy_from_the_grain_eV": -0.897, "k_mesh": [4, 5, 2], "energy_eV": -516780.2371679331, "stress_GPa": [[-2.3287, 0.1189, -0.5506], [0.1189, -1.4887, -0.1609], [-0.5506, -0.1609, 0.2527]], "total_site_moment_bohr_magnetons": 0.0, "start_made_by": "relaxation in the learned potential PET-OMat", "start_angstrom": {"symbols": ["Ru", "Ru", "Ru", "Ru", "Ru", "Ru", "Ru", "Ru", "Ru", "Ru", "Ru", "Ru", "Ru", "Ru", "Ru", "Ru", "Ru", "Ru", "Ru", "Ru", "Ru", "Ru", "Ru", "Ru", "Ru", "Ru", "Ru", "Ru", "Ru", "Ru", "Ru", "Ru", "Ru", "Ru", "Ru", "Ru", "Ru", "Ru", "Ru", "Ru", "Ru", "Ru", "Ge", "Ru", "Ru", "Ru", "Ru", "Ru", "Ru", "Ru", "Ru", "Ru", "Ru", "Ru", "Ru", "Ru", "Ru", "Ru", "Ru", "Ru", "Ru", "Ru", "Ru", "Ru", "Ru", "Ru", "Ru", "Ru", "Ru", "Ru", "Ru", "Ru", "Ru", "Ru", "Ru", "Ru", "Ru", "Ru", "Ru", "Ru", "Ru", "Ru", "Ru", "Ru", "Ru", "Ru", "Ru", "Ru"], "cell": [[8.5232, 0.0, 0.0], [0.0, 7.153318, 0.0], [1.70464, 0.0, 19.963102]], "positions": [[2.781594, 2.474797, 15.395554], [4.810983, 0.772774, 15.724831], [2.782748, 4.809656, 16.428299], [4.900721, 3.315047, 16.636107], [2.713141, 0.267763, 17.123126], [4.879084, 5.92701, 17.469337], [2.734665, 2.791396, 18.083159], [4.863445, 1.286788, 18.343678], [2.751816, 5.385911, 18.960523], [4.872822, 3.839938, 19.233363], [2.735375, 0.768708, 19.834161], [3.166949, 6.391484, 0.172551], [1.029237, 3.32381, 0.771267], [3.151535, 1.776177, 1.052001], [1.035082, 5.865475, 1.662345], [3.167705, 4.366653, 1.933029], [1.024213, 1.233452, 2.53082], [3.189888, 6.891699, 2.88203], [0.992187, 3.849537, 3.355062], [3.120235, 2.351529, 3.595969], [1.091895, 6.392262, 4.26162], [3.116209, 4.743037, 4.639238], [1.892199, 6.055256, 14.58139], [4.120191, 4.352037, 14.256981], [1.88689, 1.238959, 13.547864], [4.032243, 6.898261, 13.345648], [1.957867, 3.850847, 12.857304], [4.052783, 2.356514, 12.509681], [1.937225, 6.375653, 11.897266], [4.069101, 4.869422, 11.640921], [1.919206, 1.82401, 11.003305], [4.059501, 0.270263, 10.746766], [1.93711, 4.349374, 10.144968], [4.063492, 2.826559, 9.848688], [1.936716, 6.891122, 9.232426], [4.087746, 5.357209, 8.985966], [1.931209, 2.290412, 8.384128], [4.063528, 0.802702, 8.086149], [1.949474, 4.882915, 7.47715], [4.033165, 3.33673, 7.12557], [1.959073, 0.257462, 6.637759], [4.127056, 5.929491, 6.467426], [1.825961, 2.77837, 5.771053], [4.109538, 1.109562, 5.373694], [7.042259, 2.47393, 15.3977], [9.073287, 0.772944, 15.723706], [7.043534, 4.808939, 16.428119], [9.163001, 3.315068, 16.633445], [6.973986, 0.267212, 17.122788], [9.140699, 5.927133, 17.466618], [6.994916, 2.790437, 18.082776], [9.125355, 1.28696, 18.340519], [7.012557, 5.38617, 18.960663], [9.133303, 3.840134, 19.228936], [6.99168, 0.766827, 19.833099], [7.429709, 6.393959, 0.167418], [5.287219, 3.32106, 0.776603], [7.409699, 1.77487, 1.035093], [5.297894, 5.870386, 1.660642], [7.422065, 4.369118, 1.91894], [5.286558, 1.229336, 2.533731], [7.449499, 6.903428, 2.872873], [5.257464, 3.84679, 3.380888], [7.36885, 2.357982, 3.559157], [5.362978, 6.375453, 4.267205], [7.3872, 4.700451, 4.606649], [6.153679, 6.056643, 14.583368], [8.381715, 4.351237, 14.256491], [6.148902, 1.240765, 13.549657], [8.294366, 6.897545, 13.345886], [6.22016, 3.84965, 12.858187], [8.316737, 2.356754, 12.507662], [6.198995, 6.375094, 11.89887], [8.331315, 4.870132, 11.639154], [6.180718, 1.816601, 11.016779], [8.321501, 0.271198, 10.748603], [6.200193, 4.35119, 10.15259], [8.31963, 2.825987, 9.844911], [6.199606, 6.911651, 9.242996], [8.336983, 5.360382, 8.97633], [6.186143, 2.307574, 8.353118], [8.320358, 0.808374, 8.09138], [6.208271, 4.819358, 7.483664], [8.294512, 3.344401, 7.123865], [6.223469, 0.277628, 6.642075], [8.344282, 5.948706, 6.445909], [6.113934, 2.81475, 5.753505], [8.336912, 1.141126, 5.412893]]}, "relaxed_by_dft_angstrom": {"symbols": ["Ru", "Ru", "Ru", "Ru", "Ru", "Ru", "Ru", "Ru", "Ru", "Ru", "Ru", "Ru", "Ru", "Ru", "Ru", "Ru", "Ru", "Ru", "Ru", "Ru", "Ru", "Ru", "Ru", "Ru", "Ru", "Ru", "Ru", "Ru", "Ru", "Ru", "Ru", "Ru", "Ru", "Ru", "Ru", "Ru", "Ru", "Ru", "Ru", "Ru", "Ru", "Ru", "Ge", "Ru", "Ru", "Ru", "Ru", "Ru", "Ru", "Ru", "Ru", "Ru", "Ru", "Ru", "Ru", "Ru", "Ru", "Ru", "Ru", "Ru", "Ru", "Ru", "Ru", "Ru", "Ru", "Ru", "Ru", "Ru", "Ru", "Ru", "Ru", "Ru", "Ru", "Ru", "Ru", "Ru", "Ru", "Ru", "Ru", "Ru", "Ru", "Ru", "Ru", "Ru", "Ru", "Ru", "Ru", "Ru"], "cell": [[8.5232, 0.0, 0.0], [0.0, 7.153318, 0.0], [1.70464, 0.0, 19.963102]], "positions": [[2.781694, 2.472508, 15.397227], [4.813352, 0.770207, 15.72738], [2.781791, 4.807899, 16.429553], [4.901363, 3.313927, 16.634649], [2.714241, 0.263948, 17.120618], [4.879941, 5.926468, 17.470067], [2.736964, 2.789523, 18.083957], [4.864423, 1.285038, 18.339916], [2.754594, 5.386235, 18.960052], [4.872273, 3.839364, 19.232879], [2.735377, 0.767572, 19.835863], [3.171133, 6.388598, 0.17083], [1.029885, 3.320208, 0.769127], [3.154906, 1.774678, 1.050679], [1.035202, 5.858578, 1.66107], [3.170229, 4.368227, 1.936292], [1.031615, 1.223772, 2.514225], [3.189636, 6.887445, 2.870732], [0.993552, 3.835459, 3.36263], [3.103486, 2.349766, 3.585789], [1.09752, 6.384104, 4.26134], [3.121887, 4.737574, 4.646928], [1.893994, 6.057372, 14.579511], [4.120546, 4.35448, 14.258118], [1.88163, 1.242408, 13.547011], [4.032194, 6.899268, 13.348138], [1.957378, 3.852091, 12.852674], [4.053036, 2.359499, 12.514564], [1.936327, 6.379513, 11.89754], [4.066751, 4.873561, 11.64239], [1.917053, 1.825059, 11.007952], [4.057423, 0.27307, 10.747256], [1.938202, 4.349849, 10.141806], [4.06186, 2.822586, 9.852645], [1.935547, 6.898091, 9.224572], [4.085389, 5.367287, 8.984951], [1.923634, 2.301431, 8.391191], [4.068605, 0.807984, 8.091059], [1.950347, 4.871419, 7.478202], [4.047114, 3.336546, 7.143814], [1.953475, 0.276147, 6.625697], [4.121133, 5.939483, 6.464654], [1.827098, 2.750633, 5.781943], [4.101532, 1.121892, 5.378887], [7.041365, 2.475656, 15.399341], [9.072546, 0.770567, 15.725208], [7.043902, 4.810419, 16.429082], [9.162734, 3.312509, 16.632182], [6.977641, 0.266043, 17.12498], [9.142073, 5.92588, 17.467655], [6.996857, 2.788659, 18.083982], [9.127559, 1.285011, 18.337674], [7.016097, 5.385804, 18.960099], [9.13331, 3.836163, 19.227749], [6.991436, 0.764103, 19.830941], [7.43304, 6.391353, 0.167427], [5.286756, 3.319607, 0.775174], [7.409286, 1.771707, 1.031706], [5.298648, 5.86723, 1.660358], [7.425487, 4.36762, 1.9179], [5.287257, 1.227137, 2.531042], [7.447888, 6.901137, 2.872326], [5.263876, 3.843585, 3.383698], [7.366064, 2.352644, 3.551254], [5.361199, 6.382925, 4.268215], [7.407373, 4.707418, 4.591092], [6.15561, 6.056001, 14.581189], [8.384653, 4.350814, 14.2553], [6.149664, 1.240698, 13.550966], [8.295799, 6.895581, 13.3462], [6.218232, 3.851494, 12.857874], [8.314009, 2.361048, 12.505228], [6.198549, 6.375546, 11.896912], [8.331223, 4.873638, 11.637894], [6.17833, 1.819146, 11.023952], [8.320629, 0.275222, 10.749658], [6.199659, 4.355124, 10.15078], [8.317085, 2.826028, 9.849488], [6.198641, 6.917352, 9.243649], [8.340897, 5.364487, 8.974948], [6.179471, 2.306092, 8.357035], [8.32416, 0.811859, 8.09427], [6.203288, 4.827279, 7.489656], [8.287927, 3.351715, 7.131525], [6.214098, 0.279003, 6.648259], [8.354939, 5.938591, 6.445149], [6.118557, 2.832633, 5.75473], [8.305751, 1.13007, 5.405507]]}}, {"cell": "Σ7(21-30) tilt boundary with one Ge", "site": "in place of one Ru, 0.2 Å from site 3, 9 neighbours at 2.42–2.74 Å and the next at 3.29", "energy_from_the_grain_eV": -0.488, "k_mesh": [4, 5, 2], "energy_eV": -516779.8219393553, "stress_GPa": [[-2.2832, 0.2225, -0.0262], [0.2225, -1.3903, 0.4219], [-0.0262, 0.4219, -0.4797]], "total_site_moment_bohr_magnetons": 0.0, "start_made_by": "relaxation in the learned potential PET-OMat", "start_angstrom": {"symbols": ["Ru", "Ru", "Ru", "Ru", "Ru", "Ru", "Ru", "Ru", "Ru", "Ru", "Ru", "Ru", "Ru", "Ru", "Ru", "Ru", "Ru", "Ru", "Ru", "Ru", "Ru", "Ru", "Ru", "Ru", "Ru", "Ru", "Ru", "Ru", "Ru", "Ru", "Ru", "Ru", "Ru", "Ru", "Ru", "Ru", "Ru", "Ru", "Ru", "Ru", "Ru", "Ru", "Ru", "Ru", "Ru", "Ru", "Ru", "Ru", "Ru", "Ru", "Ru", "Ru", "Ru", "Ru", "Ru", "Ru", "Ru", "Ru", "Ru", "Ru", "Ru", "Ru", "Ru", "Ru", "Ru", "Ge", "Ru", "Ru", "Ru", "Ru", "Ru", "Ru", "Ru", "Ru", "Ru", "Ru", "Ru", "Ru", "Ru", "Ru", "Ru", "Ru", "Ru", "Ru", "Ru", "Ru", "Ru", "Ru"], "cell": [[8.5232, 0.0, 0.0], [0.0, 7.153318, 0.0], [1.70464, 0.0, 19.963102]], "positions": [[2.78965, 2.480855, 15.391267], [4.819674, 0.787553, 15.724565], [2.802656, 4.822372, 16.428985], [4.914472, 3.329924, 16.62968], [2.728216, 0.282897, 17.120907], [4.897755, 5.944936, 17.461759], [2.751971, 2.809765, 18.076509], [4.882856, 1.307185, 18.335405], [2.774297, 5.408067, 18.955568], [4.892903, 3.860895, 19.224445], [2.758149, 0.789144, 19.826116], [3.191607, 6.413685, 0.166865], [1.056265, 3.347033, 0.77008], [3.173264, 1.800874, 1.034806], [1.067321, 5.900466, 1.652495], [3.189113, 4.392676, 1.920856], [1.060858, 1.266623, 2.526353], [3.222294, 6.924173, 2.877092], [1.029985, 3.873437, 3.38079], [3.150913, 2.374765, 3.583567], [1.138159, 6.414045, 4.248406], [3.147907, 4.712065, 4.607601], [1.868341, 6.041151, 14.592827], [4.110162, 4.347152, 14.251897], [1.875569, 1.22093, 13.554645], [4.012222, 6.881945, 13.355069], [1.939652, 3.828329, 12.864497], [4.034597, 2.337681, 12.522493], [1.915113, 6.35328, 11.906624], [4.046446, 4.848938, 11.647285], [1.895851, 1.794484, 11.026891], [4.036063, 0.247636, 10.76005], [1.913563, 4.325784, 10.15433], [4.035399, 2.801691, 9.856854], [1.908156, 6.879914, 9.253429], [4.046842, 5.338882, 8.991389], [1.906215, 2.270463, 8.364118], [4.029387, 0.776439, 8.107498], [1.91765, 4.790234, 7.490676], [4.01952, 3.303898, 7.143777], [1.924262, 0.236746, 6.648719], [4.085468, 5.918452, 6.456192], [1.842645, 2.799888, 5.759124], [4.054396, 1.125783, 5.438056], [7.051093, 2.480655, 15.391273], [9.082613, 0.788258, 15.724176], [7.06346, 4.821615, 16.428286], [9.177069, 3.331071, 16.628317], [6.989331, 0.282788, 17.11944], [9.159033, 5.945211, 17.456763], [7.013407, 2.809299, 18.074717], [9.144747, 1.308705, 18.33344], [7.032959, 5.408352, 18.95434], [9.15623, 3.861116, 19.230283], [7.01356, 0.790751, 19.825224], [7.450896, 6.416237, 0.158776], [5.309041, 3.347407, 0.764155], [7.434579, 1.799401, 1.029982], [5.318226, 5.894448, 1.657222], [7.453567, 4.391801, 1.870945], [5.302496, 1.269382, 2.520867], [7.478103, 6.974975, 2.830478], [5.273404, 3.872548, 3.354444], [7.411674, 2.350415, 3.579121], [5.367383, 6.420825, 4.262814], [7.384057, 4.817584, 4.487869], [6.129788, 6.042357, 14.593454], [8.371585, 4.347424, 14.251687], [6.136185, 1.22168, 13.554537], [8.273973, 6.881425, 13.354398], [6.202483, 3.828494, 12.864495], [8.296623, 2.336646, 12.523885], [6.177418, 6.353228, 11.90799], [8.309542, 4.848504, 11.644993], [6.15742, 1.796261, 11.027254], [8.29755, 0.247704, 10.760258], [6.17429, 4.330075, 10.156995], [8.297652, 2.793625, 9.853112], [6.173654, 6.879969, 9.253665], [8.315127, 5.331116, 8.985512], [6.161018, 2.274516, 8.364954], [8.292831, 0.758215, 8.098286], [6.171518, 4.788197, 7.525315], [8.281712, 3.297933, 7.195763], [6.182397, 0.270829, 6.65717], [8.316089, 5.887383, 6.435381], [6.167544, 2.78677, 5.726508], [8.337755, 1.105006, 5.426544]]}, "relaxed_by_dft_angstrom": {"symbols": ["Ru", "Ru", "Ru", "Ru", "Ru", "Ru", "Ru", "Ru", "Ru", "Ru", "Ru", "Ru", "Ru", "Ru", "Ru", "Ru", "Ru", "Ru", "Ru", "Ru", "Ru", "Ru", "Ru", "Ru", "Ru", "Ru", "Ru", "Ru", "Ru", "Ru", "Ru", "Ru", "Ru", "Ru", "Ru", "Ru", "Ru", "Ru", "Ru", "Ru", "Ru", "Ru", "Ru", "Ru", "Ru", "Ru", "Ru", "Ru", "Ru", "Ru", "Ru", "Ru", "Ru", "Ru", "Ru", "Ru", "Ru", "Ru", "Ru", "Ru", "Ru", "Ru", "Ru", "Ru", "Ru", "Ge", "Ru", "Ru", "Ru", "Ru", "Ru", "Ru", "Ru", "Ru", "Ru", "Ru", "Ru", "Ru", "Ru", "Ru", "Ru", "Ru", "Ru", "Ru", "Ru", "Ru", "Ru", "Ru"], "cell": [[8.5232, 0.0, 0.0], [0.0, 7.153318, 0.0], [1.70464, 0.0, 19.963102]], "positions": [[2.787781, 2.479923, 15.39315], [4.820067, 0.787183, 15.724652], [2.809327, 4.82307, 16.430358], [4.915725, 3.328517, 16.624675], [2.730496, 0.284343, 17.122389], [4.90022, 5.94565, 17.461671], [2.755833, 2.809693, 18.077174], [4.886997, 1.308349, 18.333415], [2.778147, 5.410148, 18.954956], [4.89895, 3.860375, 19.223102], [2.766456, 0.787306, 19.825639], [3.198735, 6.413643, 0.163871], [1.062938, 3.347489, 0.763993], [3.176321, 1.8026, 1.038173], [1.081576, 5.899966, 1.646837], [3.196287, 4.393643, 1.907154], [1.065796, 1.261473, 2.531716], [3.233769, 6.926546, 2.8864], [1.059768, 3.860019, 3.372751], [3.175525, 2.377854, 3.58587], [1.139761, 6.406395, 4.24731], [3.156395, 4.713709, 4.607821], [1.86461, 6.03747, 14.594418], [4.107549, 4.346436, 14.250865], [1.874616, 1.216261, 13.555393], [4.010095, 6.878224, 13.356325], [1.935076, 3.828346, 12.867206], [4.028879, 2.338891, 12.524738], [1.909901, 6.351542, 11.906332], [4.040665, 4.849287, 11.648432], [1.885531, 1.792827, 11.03073], [4.032192, 0.249266, 10.761832], [1.907319, 4.323674, 10.154159], [4.026596, 2.800567, 9.8589], [1.902388, 6.876651, 9.257871], [4.037297, 5.336644, 8.998428], [1.898203, 2.269847, 8.368088], [4.018247, 0.775442, 8.108319], [1.901918, 4.785585, 7.491668], [4.012321, 3.307996, 7.147251], [1.911818, 0.227987, 6.652523], [4.087396, 5.905456, 6.466118], [1.841258, 2.793247, 5.757298], [4.029409, 1.112574, 5.455167], [7.050735, 2.480492, 15.390481], [9.085052, 0.791916, 15.723505], [7.064706, 4.822603, 16.429252], [9.178067, 3.331099, 16.624628], [6.992269, 0.283866, 17.117707], [9.161468, 5.946407, 17.447376], [7.015757, 2.808964, 18.07466], [9.148228, 1.311872, 18.334601], [7.039509, 5.409399, 18.951555], [9.162745, 3.863127, 19.225344], [7.017806, 0.792449, 19.821887], [7.457433, 6.416635, 0.155892], [5.318488, 3.349209, 0.759817], [7.442486, 1.807043, 1.025472], [5.317489, 5.891281, 1.652391], [7.462031, 4.390488, 1.860964], [5.320168, 1.269173, 2.511351], [7.477029, 6.970467, 2.811286], [5.279747, 3.881973, 3.361515], [7.40882, 2.351134, 3.587885], [5.38052, 6.428235, 4.27108], [7.429297, 4.828392, 4.43455], [6.130051, 6.040856, 14.592595], [8.370419, 4.348697, 14.250929], [6.129322, 1.219545, 13.554805], [8.271534, 6.882032, 13.354505], [6.199035, 3.828787, 12.871683], [8.291784, 2.336038, 12.53398], [6.173954, 6.352506, 11.908337], [8.302029, 4.849477, 11.646524], [6.150396, 1.79571, 11.03051], [8.293152, 0.247191, 10.76034], [6.166653, 4.328681, 10.158104], [8.291267, 2.793336, 9.854609], [6.162608, 6.879945, 9.254241], [8.307294, 5.333278, 8.982488], [6.152318, 2.27483, 8.366074], [8.283108, 0.760875, 8.097552], [6.158123, 4.783548, 7.551329], [8.278122, 3.292405, 7.222879], [6.170663, 0.2744, 6.655037], [8.293976, 5.889755, 6.429203], [6.168159, 2.81506, 5.718908], [8.334919, 1.118043, 5.432674]]}}, {"cell": "clean (11-22) twin boundary", "k_mesh": [5, 5, 2], "energy_eV": -471251.61963105586, "stress_GPa": [[1.8758, 0.0, -0.0], [0.0, 1.0378, 0.0626], [-0.0, 0.0626, -0.0302]], "total_site_moment_bohr_magnetons": 0.0, "start_made_by": "relaxation in the learned potential PET-OMat", "start_angstrom": {"symbols": ["Ru", "Ru", "Ru", "Ru", "Ru", "Ru", "Ru", "Ru", "Ru", "Ru", "Ru", "Ru", "Ru", "Ru", "Ru", "Ru", "Ru", "Ru", "Ru", "Ru", "Ru", "Ru", "Ru", "Ru", "Ru", "Ru", "Ru", "Ru", "Ru", "Ru", "Ru", "Ru", "Ru", "Ru", "Ru", "Ru", "Ru", "Ru", "Ru", "Ru", "Ru", "Ru", "Ru", "Ru", "Ru", "Ru", "Ru", "Ru", "Ru", "Ru", "Ru", "Ru", "Ru", "Ru", "Ru", "Ru", "Ru", "Ru", "Ru", "Ru", "Ru", "Ru", "Ru", "Ru", "Ru", "Ru", "Ru", "Ru", "Ru", "Ru", "Ru", "Ru", "Ru", "Ru", "Ru", "Ru", "Ru", "Ru", "Ru", "Ru"], "cell": [[4.682946, 5.046903, -0.0], [-4.682946, 5.046903, -0.0], [0.0, -1.429956, 23.09771]], "positions": [[1.936356, 5.600171, 18.012226], [-1.932537, 3.076719, 18.012226], [-0.398132, -0.16113, 19.093845], [0.40195, 2.362321, 19.093845], [1.94678, 4.169196, 20.263036], [-1.942961, 1.645745, 20.263036], [-0.384989, 3.447389, 21.38852], [0.388808, 0.923937, 21.38852], [-2.73082, 2.715819, 22.542495], [2.734638, 5.239271, 22.542495], [-0.389347, 8.474634, 0.574299], [0.393165, 5.951182, 0.574299], [1.956483, 2.696162, 1.728274], [-1.952665, 5.219613, 1.728274], [-0.394693, 7.021257, 2.853759], [-4.284434, 4.497806, 2.853759], [-2.739604, 6.30468, 4.02295], [2.743423, 3.781229, 4.02295], [-0.405117, 5.590282, 5.104569], [0.408935, 8.113734, 5.104569], [-0.401537, 6.307587, 16.762403], [0.405355, 3.784136, 16.762403], [1.936608, 5.595296, 15.511534], [2.750156, 3.071845, 15.511534], [-0.398147, 4.881123, 14.43096], [0.401965, 2.357672, 14.43096], [1.9464, 4.161735, 13.259635], [-1.942581, 1.638284, 13.259635], [-0.386938, 3.440941, 12.138965], [0.390757, 5.964393, 12.138965], [1.954535, 2.702609, 10.977829], [2.73223, 5.22606, 10.977829], [-0.395073, 1.981815, 9.85716], [0.398891, 4.505266, 9.85716], [1.943326, 6.30933, 8.685835], [2.743438, 3.785878, 8.685835], [-0.404865, 5.595157, 7.605261], [0.408683, 3.071705, 7.605261], [1.939936, 4.882866, 6.354392], [-1.936118, 7.406317, 6.354392], [-2.74659, 5.600171, 18.012226], [2.750408, 3.076719, 18.012226], [-0.398132, 4.885773, 19.093845], [0.40195, 7.409224, 19.093845], [-2.736166, 4.169196, 20.263036], [-1.942961, 6.692647, 20.263036], [4.297956, 3.447389, 21.38852], [0.388808, 5.97084, 21.38852], [1.952126, 2.715819, 22.542495], [-1.948308, 5.239271, 22.542495], [-0.389347, 3.427731, 0.574299], [0.393165, 0.904279, 0.574299], [1.956483, 7.743064, 1.728274], [2.730281, 5.219613, 1.728274], [-0.394693, 1.974354, 2.853759], [0.398511, 4.497806, 2.853759], [1.943341, 6.30468, 4.02295], [-1.939523, 3.781229, 4.02295], [-0.405117, 0.54338, 5.104569], [0.408935, 3.066831, 5.104569], [-0.401537, 1.260684, 16.762403], [-4.277591, 3.784136, 16.762403], [-2.746338, 5.595296, 15.511534], [-1.93279, 3.071845, 15.511534], [-0.398147, -0.16578, 14.43096], [0.401965, 7.404574, 14.43096], [-2.736546, 4.161735, 13.259635], [-1.942581, 6.685187, 13.259635], [-0.386938, 8.487844, 12.138965], [0.390757, 0.91749, 12.138965], [-2.728411, 2.702609, 10.977829], [-1.950716, 5.22606, 10.977829], [-0.395073, 7.028718, 9.85716], [-4.284054, 4.505266, 9.85716], [-2.73962, 6.30933, 8.685835], [-1.939508, 3.785878, 8.685835], [-0.404865, 0.548254, 7.605261], [0.408683, 8.118608, 7.605261], [-2.743009, 4.882866, 6.354392], [-1.936118, 2.359414, 6.354392]]}, "relaxed_by_dft_angstrom": {"symbols": ["Ru", "Ru", "Ru", "Ru", "Ru", "Ru", "Ru", "Ru", "Ru", "Ru", "Ru", "Ru", "Ru", "Ru", "Ru", "Ru", "Ru", "Ru", "Ru", "Ru", "Ru", "Ru", "Ru", "Ru", "Ru", "Ru", "Ru", "Ru", "Ru", "Ru", "Ru", "Ru", "Ru", "Ru", "Ru", "Ru", "Ru", "Ru", "Ru", "Ru", "Ru", "Ru", "Ru", "Ru", "Ru", "Ru", "Ru", "Ru", "Ru", "Ru", "Ru", "Ru", "Ru", "Ru", "Ru", "Ru", "Ru", "Ru", "Ru", "Ru", "Ru", "Ru", "Ru", "Ru", "Ru", "Ru", "Ru", "Ru", "Ru", "Ru", "Ru", "Ru", "Ru", "Ru", "Ru", "Ru", "Ru", "Ru", "Ru", "Ru"], "cell": [[4.682946, 5.046903, 0.0], [-4.682946, 5.046903, 0.0], [0.0, -1.429956, 23.09771]], "positions": [[1.939258, 5.599033, 18.01309], [-1.93544, 3.075581, 18.01309], [-0.406529, -0.155664, 19.085657], [0.410347, 2.367787, 19.085657], [1.948109, 4.169616, 20.267463], [-1.94429, 1.646165, 20.267463], [-0.388038, 3.449269, 21.385978], [0.391856, 0.925818, 21.385978], [-2.73107, 2.711311, 22.546359], [2.734889, 5.234763, 22.546359], [-0.389597, 8.479142, 0.570435], [0.393416, 5.95569, 0.570435], [1.953435, 2.694281, 1.730817], [-1.949617, 5.217732, 1.730817], [-0.393364, 7.020837, 2.849332], [-4.285763, 4.497385, 2.849332], [-2.748002, 6.299214, 4.031138], [2.75182, 3.775763, 4.031138], [-0.402215, 5.59142, 5.103704], [0.406033, 8.114872, 5.103704], [-0.407131, 6.328487, 16.761617], [0.41095, 3.805036, 16.761617], [1.941139, 5.592477, 15.512982], [2.745625, 3.069026, 15.512982], [-0.407214, 4.881771, 14.439165], [0.411032, 2.35832, 14.439165], [1.949992, 4.158378, 13.253565], [-1.946174, 1.634926, 13.253565], [-0.389799, 3.446224, 12.144681], [0.393618, 5.969675, 12.144681], [1.951674, 2.697327, 10.972114], [2.735091, 5.220778, 10.972114], [-0.391481, 1.985172, 9.86323], [0.395299, 4.508624, 9.86323], [1.934259, 6.308682, 8.67763], [2.752505, 3.78523, 8.67763], [-0.400334, 5.597976, 7.603812], [0.404152, 3.074524, 7.603812], [1.934342, 4.861966, 6.355178], [-1.930523, 7.385417, 6.355178], [-2.743688, 5.599033, 18.01309], [2.747506, 3.075581, 18.01309], [-0.406529, 4.891239, 19.085657], [0.410347, 7.41469, 19.085657], [-2.734837, 4.169616, 20.267463], [-1.94429, 6.693068, 20.267463], [4.294908, 3.449269, 21.385978], [0.391856, 5.972721, 21.385978], [1.951876, 2.711311, 22.546359], [-1.948057, 5.234763, 22.546359], [-0.389597, 3.432239, 0.570435], [0.393416, 0.908787, 0.570435], [1.953435, 7.741184, 1.730817], [2.733329, 5.217732, 1.730817], [-0.393364, 1.973934, 2.849332], [0.397183, 4.497385, 2.849332], [1.934944, 6.299214, 4.031138], [-1.931126, 3.775763, 4.031138], [-0.402215, 0.544517, 5.103704], [0.406033, 3.067969, 5.103704], [-0.407131, 1.281584, 16.761617], [-4.271996, 3.805036, 16.761617], [-2.741807, 5.592477, 15.512982], [-1.937321, 3.069026, 15.512982], [-0.407214, -0.165132, 14.439165], [0.411032, 7.405223, 14.439165], [-2.732954, 4.158378, 13.253565], [-1.946174, 6.681829, 13.253565], [-0.389799, 8.493127, 12.144681], [0.393618, 0.922772, 12.144681], [-2.731272, 2.697327, 10.972114], [-1.947855, 5.220778, 10.972114], [-0.391481, 7.032075, 9.86323], [-4.287647, 4.508624, 9.86323], [-2.748687, 6.308682, 8.67763], [-1.930441, 3.78523, 8.67763], [-0.400334, 0.551073, 7.603812], [0.404152, 8.121427, 7.603812], [-2.748604, 4.861966, 6.355178], [-1.930523, 2.338514, 6.355178]]}}, {"cell": "(11-22) twin boundary with one Ge", "site": "in place of one Ru, 0.0 Å from site 1, with like sites only 2.50 Å apart, 11 neighbours at 2.52–2.79 Å and the next at 3.66", "energy_from_the_grain_eV": -0.365, "k_mesh": [5, 5, 2], "energy_eV": -469663.9724265246, "stress_GPa": [[1.7263, 0.0265, -0.0074], [0.0265, 0.7127, 0.2013], [-0.0074, 0.2013, -0.1912]], "total_site_moment_bohr_magnetons": 0.0, "start_made_by": "relaxation in the learned potential PET-OMat", "start_angstrom": {"symbols": ["Ru", "Ru", "Ru", "Ru", "Ru", "Ru", "Ru", "Ru", "Ru", "Ru", "Ru", "Ru", "Ru", "Ru", "Ru", "Ru", "Ru", "Ru", "Ru", "Ru", "Ru", "Ru", "Ru", "Ru", "Ru", "Ru", "Ru", "Ru", "Ru", "Ru", "Ru", "Ru", "Ru", "Ru", "Ru", "Ru", "Ru", "Ru", "Ru", "Ru", "Ru", "Ru", "Ru", "Ru", "Ru", "Ru", "Ru", "Ru", "Ru", "Ru", "Ru", "Ru", "Ru", "Ru", "Ru", "Ru", "Ru", "Ru", "Ru", "Ru", "Ru", "Ru", "Ru", "Ru", "Ru", "Ru", "Ru", "Ru", "Ru", "Ru", "Ru", "Ru", "Ru", "Ru", "Ru", "Ru", "Ge", "Ru", "Ru", "Ru"], "cell": [[4.682946, 5.046903, 0.0], [-4.682946, 5.046903, 0.0], [0.0, -1.429956, 23.09771]], "positions": [[1.941912, 5.600503, 18.018781], [-1.931769, 3.077428, 18.01815], [-0.403543, -0.153683, 19.091707], [0.413376, 2.369018, 19.090212], [1.950853, 4.170711, 20.272558], [-1.941633, 1.64786, 20.272308], [-0.385841, 3.450927, 21.390161], [0.393973, 0.927018, 21.391919], [-2.727719, 2.712224, 22.551838], [2.73714, 5.235215, 22.550954], [-0.38735, 8.479705, 0.575733], [0.395117, 5.955991, 0.574846], [1.957887, 2.694576, 1.735349], [-1.948094, 5.218344, 1.736075], [-0.389093, 7.01914, 2.854051], [-4.284809, 4.495122, 2.85833], [-2.74714, 6.296701, 4.039001], [2.756705, 3.775368, 4.034443], [-0.404638, 5.59134, 5.105374], [0.416649, 8.111161, 5.105884], [-0.403678, 6.330709, 16.767112], [0.414377, 3.805727, 16.766119], [1.944929, 5.59316, 15.518711], [2.749225, 3.070973, 15.518546], [-0.404613, 4.885001, 14.444773], [0.413646, 2.361121, 14.445113], [1.954381, 4.160833, 13.257413], [-1.942829, 1.634912, 13.260825], [-0.382094, 3.443883, 12.140778], [0.397152, 5.970286, 12.149565], [1.956122, 2.696945, 10.973976], [2.739823, 5.224272, 10.973528], [-0.403005, 2.01192, 9.900845], [0.40523, 4.513225, 9.868004], [1.927649, 6.325357, 8.694434], [2.759346, 3.780838, 8.674559], [-0.398608, 5.59941, 7.608357], [0.399668, 3.093818, 7.596007], [1.915498, 4.848543, 6.319613], [-1.926025, 7.386813, 6.363411], [-2.7411, 5.600607, 18.018376], [2.751394, 3.077608, 18.018059], [-0.403509, 4.89308, 19.091749], [0.413114, 7.415861, 19.090239], [-2.732425, 4.170765, 20.272541], [-1.94172, 6.694447, 20.272325], [4.297281, 3.450237, 21.391194], [0.394489, 5.974081, 21.391169], [1.954224, 2.711915, 22.551407], [-1.945407, 5.235972, 22.550297], [-0.387496, 3.431239, 0.576648], [0.395874, 0.909447, 0.575904], [1.953529, 7.744777, 1.734287], [2.735126, 5.218665, 1.734153], [-0.388752, 1.967661, 2.858976], [0.400806, 4.494687, 2.851363], [1.943752, 6.294821, 4.041144], [-1.929254, 3.773767, 4.019037], [-0.396987, 0.538263, 5.124776], [0.402357, 3.07406, 5.103585], [-0.404037, 1.28309, 16.767717], [-4.268376, 3.806508, 16.76682], [-2.73752, 5.595452, 15.517622], [-1.933142, 3.070955, 15.517991], [-0.402594, -0.163275, 14.44338], [0.415274, 7.405941, 14.446596], [-2.728073, 4.16021, 13.261228], [-1.942069, 6.685638, 13.253984], [-0.388204, 8.494785, 12.155646], [0.399488, 0.920354, 12.15469], [-2.72659, 2.698524, 10.979835], [-1.942908, 5.221891, 10.980182], [-0.390945, 7.037158, 9.85117], [-4.283559, 4.495708, 9.87685], [-2.710261, 6.316969, 8.686647], [-1.924581, 3.794744, 8.679621], [-0.379259, 0.584016, 7.632853], [0.429751, 8.110645, 7.614603], [-2.736486, 4.874125, 6.346868], [-1.932486, 2.346324, 6.352666]]}, "relaxed_by_dft_angstrom": {"symbols": ["Ru", "Ru", "Ru", "Ru", "Ru", "Ru", "Ru", "Ru", "Ru", "Ru", "Ru", "Ru", "Ru", "Ru", "Ru", "Ru", "Ru", "Ru", "Ru", "Ru", "Ru", "Ru", "Ru", "Ru", "Ru", "Ru", "Ru", "Ru", "Ru", "Ru", "Ru", "Ru", "Ru", "Ru", "Ru", "Ru", "Ru", "Ru", "Ru", "Ru", "Ru", "Ru", "Ru", "Ru", "Ru", "Ru", "Ru", "Ru", "Ru", "Ru", "Ru", "Ru", "Ru", "Ru", "Ru", "Ru", "Ru", "Ru", "Ru", "Ru", "Ru", "Ru", "Ru", "Ru", "Ru", "Ru", "Ru", "Ru", "Ru", "Ru", "Ru", "Ru", "Ru", "Ru", "Ru", "Ru", "Ge", "Ru", "Ru", "Ru"], "cell": [[4.682946, 5.046903, 0.0], [-4.682946, 5.046903, 0.0], [0.0, -1.429956, 23.09771]], "positions": [[1.943983, 5.600146, 18.016362], [-1.931677, 3.078072, 18.019089], [-0.403091, -0.153182, 19.091234], [0.414667, 2.37052, 19.091103], [1.953233, 4.172329, 20.272299], [-1.942689, 1.649485, 20.271042], [-0.384432, 3.453609, 21.388031], [0.395251, 0.929745, 21.391519], [-2.72676, 2.716026, 22.552149], [2.738004, 5.237765, 22.550805], [-0.384861, 8.483726, 0.572979], [0.396597, 5.960166, 0.575073], [1.959743, 2.69895, 1.732382], [-1.945606, 5.22391, 1.733197], [-0.390271, 7.026451, 2.851778], [-4.28316, 4.501027, 2.860228], [-2.738287, 6.307609, 4.035877], [2.756867, 3.779814, 4.026304], [-0.402282, 5.58841, 5.102962], [0.418405, 8.112563, 5.106904], [-0.402581, 6.3292, 16.767009], [0.41221, 3.805262, 16.768513], [1.944995, 5.58935, 15.519285], [2.749001, 3.067359, 15.517048], [-0.405174, 4.878203, 14.446655], [0.413057, 2.357114, 14.445299], [1.952146, 4.151733, 13.260258], [-1.942058, 1.626471, 13.263577], [-0.381994, 3.441538, 12.130756], [0.394889, 5.963156, 12.149056], [1.954285, 2.689671, 10.97968], [2.735834, 5.22588, 10.981072], [-0.409054, 1.998219, 9.898867], [0.405402, 4.507052, 9.866749], [1.933492, 6.318173, 8.704151], [2.756768, 3.764502, 8.685672], [-0.395965, 5.587787, 7.601526], [0.395869, 3.087982, 7.584026], [1.937539, 4.863712, 6.327208], [-1.911781, 7.395112, 6.36568], [-2.740252, 5.600513, 18.016528], [2.751276, 3.077531, 18.01721], [-0.403057, 4.892202, 19.092949], [0.413365, 7.415634, 19.090161], [-2.731195, 4.173501, 20.272716], [-1.941792, 6.69563, 20.271488], [4.299099, 3.453209, 21.390973], [0.396549, 5.976042, 21.391189], [1.954368, 2.714873, 22.550681], [-1.943594, 5.238432, 22.548963], [-0.386572, 3.43236, 0.572991], [0.396916, 0.913593, 0.57779], [1.954595, 7.75341, 1.735764], [2.736539, 5.220947, 1.734381], [-0.387747, 1.971811, 2.858612], [0.401138, 4.500994, 2.849536], [1.941182, 6.303066, 4.041513], [-1.927813, 3.778328, 4.018712], [-0.406237, 0.547076, 5.113797], [0.402258, 3.086278, 5.104262], [-0.402712, 1.281872, 16.768137], [-4.269186, 3.803648, 16.770032], [-2.738908, 5.591019, 15.516947], [-1.934013, 3.068501, 15.517511], [-0.404526, -0.161574, 14.442683], [0.413978, 7.40383, 14.449449], [-2.728608, 4.156098, 13.261708], [-1.944077, 6.685538, 13.252537], [-0.389988, 8.485605, 12.159259], [0.399023, 0.911134, 12.15937], [-2.726515, 2.688544, 10.989488], [-1.944741, 5.217075, 10.981701], [-0.39052, 7.031888, 9.844305], [-4.289561, 4.489119, 9.877885], [-2.711238, 6.319643, 8.691752], [-1.930039, 3.799334, 8.677772], [-0.388356, 0.56346, 7.62931], [0.435265, 8.094717, 7.624469], [-2.754353, 4.892921, 6.341612], [-1.94357, 2.371718, 6.354018]]}}, {"cell": "(11-22) twin boundary with one Ge", "site": "in place of one Ru, 0.1 Å from site 3, with like sites only 2.65 Å apart, 12 neighbours at 2.60–2.82 Å and the next at 3.72", "energy_from_the_grain_eV": -0.307, "k_mesh": [5, 5, 2], "energy_eV": -469663.9150523246, "stress_GPa": [[1.4112, -0.0331, 0.0077], [-0.0331, 0.7035, 0.0578], [0.0077, 0.0578, -0.1066]], "total_site_moment_bohr_magnetons": 0.0, "start_made_by": "relaxation in the learned potential PET-OMat", "start_angstrom": {"symbols": ["Ru", "Ru", "Ru", "Ru", "Ru", "Ru", "Ru", "Ru", "Ru", "Ru", "Ru", "Ru", "Ru", "Ru", "Ru", "Ru", "Ru", "Ru", "Ru", "Ru", "Ru", "Ru", "Ru", "Ru", "Ru", "Ru", "Ru", "Ru", "Ru", "Ru", "Ru", "Ru", "Ru", "Ru", "Ru", "Ru", "Ru", "Ru", "Ru", "Ru", "Ru", "Ru", "Ru", "Ru", "Ru", "Ru", "Ru", "Ru", "Ru", "Ru", "Ru", "Ru", "Ru", "Ru", "Ru", "Ru", "Ru", "Ru", "Ru", "Ru", "Ru", "Ge", "Ru", "Ru", "Ru", "Ru", "Ru", "Ru", "Ru", "Ru", "Ru", "Ru", "Ru", "Ru", "Ru", "Ru", "Ru", "Ru", "Ru", "Ru"], "cell": [[4.682946, 5.046903, 0.0], [-4.682946, 5.046903, 0.0], [0.0, -1.429956, 23.09771]], "positions": [[1.94522, 5.598363, 18.024376], [-1.910023, 3.07783, 18.035626], [-0.40474, -0.147688, 19.079479], [0.415208, 2.368414, 19.080787], [1.950753, 4.173473, 20.278228], [-1.939902, 1.648622, 20.276241], [-0.383769, 3.454119, 21.394045], [0.396083, 0.93042, 21.392896], [-2.726379, 2.717244, 22.555024], [2.737194, 5.239212, 22.555418], [-0.38517, 8.483687, 0.575686], [0.39806, 5.960107, 0.576677], [1.95705, 2.698031, 1.737308], [-1.945781, 5.222139, 1.73702], [-0.389735, 7.024889, 2.854467], [-4.282223, 4.501091, 2.854647], [-2.744543, 6.302894, 4.036193], [2.755408, 3.779485, 4.036564], [-0.397661, 5.595056, 5.108712], [0.409083, 8.118255, 5.108871], [-0.399926, 6.323093, 16.765885], [0.408385, 3.813153, 16.765808], [1.947261, 5.590219, 15.512415], [2.694356, 3.057589, 15.519768], [-0.400086, 4.892664, 14.441275], [0.414273, 2.356168, 14.453366], [1.951568, 4.15992, 13.252452], [-1.942841, 1.634441, 13.254442], [-0.386064, 3.448899, 12.146481], [0.395311, 5.977951, 12.156665], [1.954283, 2.6971, 10.977887], [2.736802, 5.223228, 10.973351], [-0.387921, 1.988265, 9.866758], [0.399155, 4.510418, 9.866862], [1.93749, 6.310835, 8.681371], [2.755532, 3.787138, 8.681647], [-0.396678, 5.600625, 7.609127], [0.40771, 3.076733, 7.607569], [1.93808, 4.864651, 6.359332], [-1.926964, 7.38717, 6.359831], [-2.736645, 5.607744, 18.028056], [2.698037, 3.066143, 18.015421], [-0.398438, 4.904454, 19.093518], [0.426286, 7.40724, 19.11354], [-2.725531, 4.171737, 20.273472], [-1.941831, 6.697999, 20.27573], [4.295697, 3.45758, 21.394925], [0.394256, 5.983477, 21.384117], [1.955235, 2.712739, 22.549954], [-1.944452, 5.238696, 22.551923], [-0.38572, 3.437183, 0.576332], [0.396746, 0.91348, 0.575181], [1.956932, 7.745416, 1.736956], [2.736119, 5.221477, 1.736449], [-0.389938, 1.977399, 2.854793], [0.400485, 4.50057, 2.854854], [1.938302, 6.302737, 4.036494], [-1.927674, 3.779615, 4.036859], [-0.397929, 0.547993, 5.108398], [0.408938, 3.071309, 5.10878], [-0.40559, 1.296428, 16.766399], [-4.221707, 3.71732, 16.765307], [-2.735295, 5.599889, 15.508278], [-1.914292, 3.068709, 15.501442], [-0.405361, -0.160697, 14.45633], [0.425762, 7.394803, 14.420067], [-2.724542, 4.158368, 13.257434], [-1.944736, 6.683926, 13.254134], [-0.389763, 8.499797, 12.145616], [0.397131, 0.924971, 12.14818], [-2.727197, 2.701732, 10.973349], [-1.944799, 5.22243, 10.976637], [-0.387366, 7.034789, 9.867447], [-4.284992, 4.510571, 9.868385], [-2.745398, 6.310491, 8.681087], [-1.926566, 3.787518, 8.681222], [-0.39681, 0.553286, 7.60865], [0.407731, 8.123945, 7.60777], [-2.744906, 4.864688, 6.359981], [-1.927144, 2.340287, 6.359542]]}, "relaxed_by_dft_angstrom": {"symbols": ["Ru", "Ru", "Ru", "Ru", "Ru", "Ru", "Ru", "Ru", "Ru", "Ru", "Ru", "Ru", "Ru", "Ru", "Ru", "Ru", "Ru", "Ru", "Ru", "Ru", "Ru", "Ru", "Ru", "Ru", "Ru", "Ru", "Ru", "Ru", "Ru", "Ru", "Ru", "Ru", "Ru", "Ru", "Ru", "Ru", "Ru", "Ru", "Ru", "Ru", "Ru", "Ru", "Ru", "Ru", "Ru", "Ru", "Ru", "Ru", "Ru", "Ru", "Ru", "Ru", "Ru", "Ru", "Ru", "Ru", "Ru", "Ru", "Ru", "Ru", "Ru", "Ge", "Ru", "Ru", "Ru", "Ru", "Ru", "Ru", "Ru", "Ru", "Ru", "Ru", "Ru", "Ru", "Ru", "Ru", "Ru", "Ru", "Ru", "Ru"], "cell": [[4.682946, 5.046903, 0.0], [-4.682946, 5.046903, 0.0], [0.0, -1.429956, 23.09771]], "positions": [[1.944381, 5.598168, 18.017344], [-1.910724, 3.073615, 18.034447], [-0.403181, -0.144274, 19.080845], [0.416258, 2.363338, 19.070295], [1.951263, 4.172608, 20.273851], [-1.947011, 1.650084, 20.27678], [-0.383409, 3.451683, 21.391922], [0.396512, 0.927225, 21.394349], [-2.726596, 2.721923, 22.55467], [2.736769, 5.239457, 22.551868], [-0.385698, 8.483189, 0.57726], [0.397427, 5.960942, 0.578376], [1.95664, 2.698519, 1.735047], [-1.947223, 5.222916, 1.735625], [-0.389907, 7.025662, 2.854268], [-4.283529, 4.501389, 2.854669], [-2.745472, 6.300379, 4.033527], [2.753409, 3.778521, 4.035796], [-0.399537, 5.593874, 5.111197], [0.408383, 8.117932, 5.109116], [-0.392843, 6.319422, 16.766864], [0.395989, 3.814741, 16.766096], [1.946976, 5.589975, 15.518035], [2.704303, 3.06894, 15.52177], [-0.39893, 4.884386, 14.438424], [0.417322, 2.353249, 14.464193], [1.952714, 4.159381, 13.256135], [-1.947235, 1.636169, 13.253356], [-0.385414, 3.446039, 12.148932], [0.395381, 5.975258, 12.162173], [1.952911, 2.695626, 10.98149], [2.735928, 5.224741, 10.976081], [-0.389479, 1.989218, 9.865709], [0.399147, 4.512739, 9.867302], [1.936526, 6.309187, 8.684068], [2.756563, 3.789051, 8.683859], [-0.399165, 5.599344, 7.609493], [0.406081, 3.076518, 7.608839], [1.937908, 4.864834, 6.360286], [-1.928857, 7.388709, 6.359924], [-2.726816, 5.605302, 18.03452], [2.706048, 3.078356, 18.013462], [-0.397377, 4.895954, 19.096146], [0.419265, 7.402799, 19.113199], [-2.725378, 4.167771, 20.273066], [-1.942744, 6.699121, 20.272656], [4.297332, 3.458025, 21.397287], [0.393171, 5.981415, 21.377205], [1.952485, 2.712002, 22.54731], [-1.945975, 5.244293, 22.548422], [-0.387198, 3.437569, 0.578007], [0.396597, 0.910124, 0.574031], [1.956184, 7.743573, 1.734337], [2.736857, 5.222625, 1.736115], [-0.389963, 1.977863, 2.85419], [0.399144, 4.500018, 2.855215], [1.93742, 6.303464, 4.03588], [-1.927447, 3.780445, 4.037094], [-0.400355, 0.548098, 5.108399], [0.409276, 3.069819, 5.108752], [-0.393725, 1.29666, 16.767104], [-4.221649, 3.730271, 16.767791], [-2.724975, 5.596424, 15.500656], [-1.913042, 3.064471, 15.500548], [-0.403529, -0.155009, 14.456356], [0.421069, 7.391712, 14.420612], [-2.7237, 4.154582, 13.256855], [-1.944054, 6.686634, 13.257264], [-0.388103, 8.499017, 12.142381], [0.397464, 0.921676, 12.145323], [-2.727277, 2.70799, 10.973116], [-1.945135, 5.229958, 10.979889], [-0.387197, 7.035716, 9.866578], [-4.285386, 4.509827, 9.869544], [-2.745947, 6.311471, 8.683228], [-1.928871, 3.787319, 8.68303], [-0.397412, 0.55203, 7.606797], [0.407283, 8.122673, 7.608533], [-2.745073, 4.865328, 6.360641], [-1.928954, 2.34208, 6.357748]]}}, {"cell": "(11-22) twin boundary with one Ge", "site": "in place of one Ru, 0.0 Å from site 2, with like sites only 2.65 Å apart, 12 neighbours at 2.62–2.75 Å and the next at 3.74", "energy_from_the_grain_eV": -0.09, "k_mesh": [5, 5, 2], "energy_eV": -469663.6961385051, "stress_GPa": [[1.7613, 0.0439, -0.0245], [0.0439, 0.793, 0.2642], [-0.0245, 0.2642, -0.4851]], "total_site_moment_bohr_magnetons": 0.0, "start_made_by": "relaxation in the learned potential PET-OMat", "start_angstrom": {"symbols": ["Ru", "Ru", "Ru", "Ru", "Ru", "Ru", "Ru", "Ru", "Ru", "Ru", "Ru", "Ru", "Ru", "Ru", "Ru", "Ru", "Ru", "Ru", "Ru", "Ru", "Ru", "Ru", "Ru", "Ru", "Ru", "Ru", "Ru", "Ru", "Ru", "Ru", "Ru", "Ru", "Ru", "Ru", "Ru", "Ru", "Ru", "Ru", "Ru", "Ru", "Ru", "Ru", "Ru", "Ru", "Ru", "Ru", "Ru", "Ru", "Ru", "Ru", "Ru", "Ru", "Ru", "Ru", "Ru", "Ru", "Ru", "Ru", "Ru", "Ru", "Ru", "Ru", "Ru", "Ru", "Ge", "Ru", "Ru", "Ru", "Ru", "Ru", "Ru", "Ru", "Ru", "Ru", "Ru", "Ru", "Ru", "Ru", "Ru", "Ru"], "cell": [[4.682946, 5.046903, 0.0], [-4.682946, 5.046903, 0.0], [0.0, -1.429956, 23.09771]], "positions": [[1.952477, 5.598647, 18.021795], [-1.928129, 3.084544, 18.02577], [-0.406413, -0.153408, 19.10072], [0.410891, 2.366464, 19.09297], [1.951717, 4.169, 20.273625], [-1.941394, 1.650801, 20.276262], [-0.383565, 3.45202, 21.394045], [0.39524, 0.927513, 21.39501], [-2.726901, 2.713132, 22.553617], [2.738936, 5.236261, 22.552702], [-0.3853, 8.481148, 0.577144], [0.397309, 5.95688, 0.577246], [1.957111, 2.696702, 1.736614], [-1.945924, 5.220039, 1.736551], [-0.389783, 7.023045, 2.854703], [-4.281892, 4.499347, 2.853972], [-2.744612, 6.301645, 4.035507], [2.75534, 3.778508, 4.035279], [-0.397464, 5.594062, 5.106598], [0.40948, 8.117224, 5.107618], [-0.408368, 6.328038, 16.740496], [0.411427, 3.802208, 16.774197], [1.918408, 5.608062, 15.541726], [2.743159, 3.051287, 15.506896], [-0.402195, 4.886667, 14.442211], [0.421688, 2.379722, 14.434005], [1.938016, 4.146014, 13.230033], [-1.945345, 1.644069, 13.248948], [-0.391146, 3.44817, 12.163999], [0.396462, 5.973253, 12.145418], [1.956691, 2.702455, 10.967633], [2.737216, 5.222472, 10.975022], [-0.390674, 1.989161, 9.858035], [0.396588, 4.512446, 9.865423], [1.938117, 6.311393, 8.67945], [2.755432, 3.789376, 8.676662], [-0.397146, 5.600132, 7.606485], [0.408201, 3.078134, 7.604668], [1.938095, 4.86484, 6.357411], [-1.92629, 7.386545, 6.35863], [-2.747885, 5.601672, 18.02578], [2.763703, 3.077596, 18.011672], [-0.400412, 4.892506, 19.101447], [0.414778, 7.419605, 19.087705], [-2.730225, 4.173838, 20.277095], [-1.938825, 6.694702, 20.272311], [4.299007, 3.449087, 21.395737], [0.397158, 5.973703, 21.395461], [1.956072, 2.713115, 22.552361], [-1.944038, 5.237785, 22.553727], [-0.385959, 3.433776, 0.577594], [0.397521, 0.910723, 0.577132], [1.957274, 7.743254, 1.736715], [2.73719, 5.21966, 1.736558], [-0.389511, 1.976114, 2.854377], [0.400934, 4.499713, 2.853716], [1.938592, 6.301794, 4.035176], [-1.927305, 3.778325, 4.035563], [-0.397754, 0.547118, 5.10639], [0.408918, 3.070566, 5.107515], [-0.403348, 1.288564, 16.80599], [-4.252023, 3.777723, 16.809158], [-2.716915, 5.581319, 15.527567], [-1.92728, 3.066574, 15.508918], [-0.40244, -0.158127, 14.465015], [0.407614, 7.39732, 14.45621], [-2.707415, 4.158757, 13.251226], [-1.946577, 6.676181, 13.253492], [-0.4022, 8.483629, 12.121845], [0.396457, 0.941416, 12.132337], [-2.729123, 2.700803, 10.970291], [-1.944346, 5.222839, 10.967737], [-0.386161, 7.042656, 9.872453], [-4.282052, 4.514882, 9.859768], [-2.744605, 6.31118, 8.674244], [-1.926584, 3.784909, 8.682006], [-0.396227, 0.553911, 7.606004], [0.407376, 8.123199, 7.605405], [-2.74442, 4.864036, 6.357657], [-1.927524, 2.339701, 6.35711]]}, "relaxed_by_dft_angstrom": {"symbols": ["Ru", "Ru", "Ru", "Ru", "Ru", "Ru", "Ru", "Ru", "Ru", "Ru", "Ru", "Ru", "Ru", "Ru", "Ru", "Ru", "Ru", "Ru", "Ru", "Ru", "Ru", "Ru", "Ru", "Ru", "Ru", "Ru", "Ru", "Ru", "Ru", "Ru", "Ru", "Ru", "Ru", "Ru", "Ru", "Ru", "Ru", "Ru", "Ru", "Ru", "Ru", "Ru", "Ru", "Ru", "Ru", "Ru", "Ru", "Ru", "Ru", "Ru", "Ru", "Ru", "Ru", "Ru", "Ru", "Ru", "Ru", "Ru", "Ru", "Ru", "Ru", "Ru", "Ru", "Ru", "Ge", "Ru", "Ru", "Ru", "Ru", "Ru", "Ru", "Ru", "Ru", "Ru", "Ru", "Ru", "Ru", "Ru", "Ru", "Ru"], "cell": [[4.682946, 5.046903, 0.0], [-4.682946, 5.046903, 0.0], [0.0, -1.429956, 23.09771]], "positions": [[1.954108, 5.594842, 18.029434], [-1.929108, 3.078582, 18.029383], [-0.405228, -0.160292, 19.096172], [0.407148, 2.361201, 19.082161], [1.949888, 4.159757, 20.273364], [-1.942387, 1.645067, 20.281904], [-0.382561, 3.450571, 21.392673], [0.396827, 0.923307, 21.391364], [-2.727428, 2.708902, 22.552475], [2.738262, 5.234583, 22.552715], [-0.385526, 8.479066, 0.575965], [0.397649, 5.955668, 0.57689], [1.956641, 2.695494, 1.736874], [-1.945977, 5.218085, 1.73654], [-0.388894, 7.023199, 2.856511], [-4.282443, 4.499861, 2.853102], [-2.744175, 6.301674, 4.035522], [2.755344, 3.778047, 4.032611], [-0.397251, 5.596011, 5.107758], [0.409705, 8.11994, 5.108046], [-0.407196, 6.324707, 16.741374], [0.418431, 3.798297, 16.771118], [1.921392, 5.6175, 15.546909], [2.745027, 3.042852, 15.50378], [-0.404345, 4.883573, 14.444995], [0.416479, 2.380383, 14.429236], [1.946282, 4.159636, 13.238884], [-1.935879, 1.655123, 13.243463], [-0.383179, 3.441557, 12.165781], [0.396876, 5.974189, 12.140637], [1.9558, 2.71542, 10.966263], [2.737318, 5.221276, 10.973545], [-0.393427, 1.99644, 9.855849], [0.396046, 4.519481, 9.865224], [1.937214, 6.319063, 8.680491], [2.755371, 3.797454, 8.673876], [-0.401326, 5.603397, 7.608573], [0.408195, 3.08073, 7.602973], [1.938924, 4.866619, 6.355409], [-1.92705, 7.388755, 6.360057], [-2.743058, 5.593732, 18.023105], [2.759987, 3.066233, 18.019618], [-0.400946, 4.890287, 19.107113], [0.416218, 7.418618, 19.086596], [-2.728282, 4.168436, 20.280048], [-1.939729, 6.687176, 20.27416], [4.298803, 3.449095, 21.396611], [0.397758, 5.969189, 21.396102], [1.956434, 2.710418, 22.55246], [-1.944222, 5.235559, 22.555334], [-0.385944, 3.432102, 0.57771], [0.397486, 0.908702, 0.577088], [1.956544, 7.742598, 1.737144], [2.73666, 5.217696, 1.73763], [-0.388868, 1.976131, 2.854059], [0.400236, 4.499091, 2.853916], [1.938049, 6.301189, 4.035685], [-1.927028, 3.778551, 4.035378], [-0.39995, 0.546934, 5.105001], [0.407818, 3.071148, 5.107969], [-0.398275, 1.281996, 16.794204], [-4.27115, 3.77666, 16.80554], [-2.728042, 5.585635, 15.524398], [-1.930862, 3.075127, 15.520451], [-0.392123, -0.159469, 14.456783], [0.40917, 7.38999, 14.462299], [-2.713413, 4.167047, 13.254008], [-1.946779, 6.676169, 13.253902], [-0.393984, 8.489056, 12.124101], [0.393612, 0.945828, 12.122046], [-2.729772, 2.707704, 10.967969], [-1.942255, 5.227048, 10.972469], [-0.38619, 7.041473, 9.879605], [-4.283229, 4.521651, 9.855372], [-2.744686, 6.314607, 8.675315], [-1.925425, 3.782367, 8.687838], [-0.394988, 0.552718, 7.60412], [0.404508, 8.12568, 7.601985], [-2.74375, 4.866822, 6.359868], [-1.928981, 2.343128, 6.358655]]}}, {"cell": "clean Σ7(0001) twist boundary", "k_mesh": [5, 5, 1], "energy_eV": -494812.4085025816, "stress_GPa": [[0.6578, 0.0154, 0.0758], [0.0154, 0.58, 0.4806], [0.0758, 0.4806, -0.583]], "total_site_moment_bohr_magnetons": 0.0, "start_made_by": "relaxation in the learned potential PET-OMat", "start_angstrom": {"symbols": ["Ru", "Ru", "Ru", "Ru", "Ru", "Ru", "Ru", "Ru", "Ru", "Ru", "Ru", "Ru", "Ru", "Ru", "Ru", "Ru", "Ru", "Ru", "Ru", "Ru", "Ru", "Ru", "Ru", "Ru", "Ru", "Ru", "Ru", "Ru", "Ru", "Ru", "Ru", "Ru", "Ru", "Ru", "Ru", "Ru", "Ru", "Ru", "Ru", "Ru", "Ru", "Ru", "Ru", "Ru", "Ru", "Ru", "Ru", "Ru", "Ru", "Ru", "Ru", "Ru", "Ru", "Ru", "Ru", "Ru", "Ru", "Ru", "Ru", "Ru", "Ru", "Ru", "Ru", "Ru", "Ru", "Ru", "Ru", "Ru", "Ru", "Ru", "Ru", "Ru", "Ru", "Ru", "Ru", "Ru", "Ru", "Ru", "Ru", "Ru", "Ru", "Ru", "Ru", "Ru"], "cell": [[6.75925, 2.341473, 0.0], [1.35185, 7.024419, 0.0], [0.225308, 2.809767, 25.827049]], "positions": [[0.902868, 3.211576, 22.634739], [6.273424, 4.771866, 20.570507], [2.272997, 5.568204, 22.641307], [0.995891, 4.755861, 20.528429], [3.634771, 7.895809, 22.659712], [2.262351, 7.191777, 20.583], [4.953037, 10.230827, 22.644286], [3.587868, 9.466134, 20.482817], [4.951775, 5.563034, 22.679891], [3.578474, 4.743721, 20.551294], [6.321469, 7.865378, 22.657082], [4.992962, 7.099325, 20.512741], [7.659033, 10.244788, 22.645814], [6.302421, 9.418321, 20.603267], [0.686711, 0.401295, 1.081702], [7.665914, 11.79725, 24.779835], [2.037118, 2.747386, 1.080806], [0.915997, 4.772589, 24.774962], [3.38613, 5.085299, 1.077103], [2.259016, 7.119687, 24.779676], [4.741876, 7.427949, 1.081066], [3.609691, 9.457248, 24.762253], [4.742724, 2.742212, 1.099537], [3.611227, 4.769961, 24.778631], [6.094287, 5.078427, 1.082655], [4.96678, 7.113478, 24.78574], [7.437415, 7.425723, 1.085965], [6.316775, 9.451075, 24.780367], [2.073836, 7.429092, 5.292091], [7.447708, 8.988986, 3.225661], [2.058842, 2.777042, 5.256673], [0.695641, 1.953935, 3.215358], [3.355308, 5.101786, 5.345286], [2.030174, 4.332796, 3.208727], [4.771797, 7.448068, 5.310386], [3.399852, 6.637977, 3.18046], [4.764372, 2.740607, 5.386003], [3.401707, 1.964692, 3.215275], [6.095573, 5.000514, 5.281654], [4.718445, 4.304192, 3.206577], [7.356886, 7.44464, 5.325313], [6.078654, 6.628881, 3.219114], [1.527866, 5.028132, 16.110754], [6.664718, 7.181141, 18.223745], [4.035603, 4.066397, 16.116173], [2.498455, 3.848061, 18.25843], [7.931295, 10.066205, 16.132493], [6.378504, 9.893301, 18.171444], [3.668701, 6.715937, 16.137154], [2.118374, 6.446765, 18.192878], [6.184978, 5.710265, 16.138042], [4.672639, 5.524188, 18.300774], [3.288831, 9.412189, 16.096887], [0.430285, 2.116533, 18.216664], [5.777623, 8.407314, 16.131516], [4.251338, 8.155354, 18.227038], [1.547048, 5.052375, 11.862162], [6.749485, 7.171768, 13.999498], [4.0543, 4.053639, 11.860983], [2.508498, 3.827598, 13.985798], [7.913766, 10.072383, 11.869683], [6.371462, 9.851587, 13.999765], [3.662779, 6.722991, 11.852136], [2.12053, 6.497933, 13.99763], [6.176185, 5.726581, 11.863688], [4.634583, 5.501326, 14.008517], [1.924368, 2.37216, 11.861516], [0.383234, 2.151433, 13.992624], [5.788143, 8.395804, 11.874574], [4.242523, 8.169536, 14.001038], [1.635983, 5.043784, 7.643166], [6.769664, 7.19568, 9.746989], [4.04586, 4.058929, 7.639888], [2.518893, 3.815795, 9.731402], [7.87046, 10.105978, 7.635613], [5.010824, 2.811502, 9.765272], [3.630803, 6.701983, 7.554616], [2.112703, 6.516207, 9.725546], [6.170389, 5.782035, 7.66414], [4.627182, 5.50647, 9.725727], [1.912656, 2.330351, 7.690208], [0.361871, 2.15711, 9.729363], [5.796156, 8.373907, 7.608014], [4.259148, 8.157594, 9.742872]]}, "relaxed_by_dft_angstrom": {"symbols": ["Ru", "Ru", "Ru", "Ru", "Ru", "Ru", "Ru", "Ru", "Ru", "Ru", "Ru", "Ru", "Ru", "Ru", "Ru", "Ru", "Ru", "Ru", "Ru", "Ru", "Ru", "Ru", "Ru", "Ru", "Ru", "Ru", "Ru", "Ru", "Ru", "Ru", "Ru", "Ru", "Ru", "Ru", "Ru", "Ru", "Ru", "Ru", "Ru", "Ru", "Ru", "Ru", "Ru", "Ru", "Ru", "Ru", "Ru", "Ru", "Ru", "Ru", "Ru", "Ru", "Ru", "Ru", "Ru", "Ru", "Ru", "Ru", "Ru", "Ru", "Ru", "Ru", "Ru", "Ru", "Ru", "Ru", "Ru", "Ru", "Ru", "Ru", "Ru", "Ru", "Ru", "Ru", "Ru", "Ru", "Ru", "Ru", "Ru", "Ru", "Ru", "Ru", "Ru", "Ru"], "cell": [[6.75925, 2.341473, 0.0], [1.35185, 7.024419, 0.0], [0.225308, 2.809767, 25.827049]], "positions": [[0.908792, 3.205476, 22.630252], [6.289533, 4.764894, 20.567296], [2.272858, 5.557547, 22.635755], [0.986373, 4.737231, 20.539075], [3.629604, 7.889319, 22.662644], [2.272736, 7.161603, 20.574546], [4.957556, 10.221301, 22.638516], [3.597254, 9.46409, 20.501941], [4.958827, 5.553173, 22.67764], [3.583399, 4.739599, 20.54551], [6.322589, 7.866634, 22.65319], [4.987436, 7.086538, 20.51908], [7.662405, 10.235023, 22.640287], [6.300674, 9.409823, 20.586335], [0.688528, 0.401273, 1.095444], [7.66629, 11.79822, 24.766783], [2.039298, 2.750667, 1.087625], [0.918363, 4.769259, 24.771678], [3.388663, 5.08893, 1.098839], [2.262864, 7.117142, 24.771539], [4.740085, 7.43395, 1.097937], [3.609862, 9.453592, 24.751876], [4.745325, 2.746498, 1.110454], [3.615456, 4.765013, 24.762643], [6.093595, 5.081548, 1.091955], [4.967098, 7.110065, 24.763826], [7.437149, 7.429977, 1.088748], [6.317033, 9.448626, 24.774463], [2.062757, 7.436791, 5.297872], [7.445714, 8.995305, 3.231039], [2.064392, 2.788939, 5.275507], [0.695929, 1.963811, 3.220875], [3.366294, 5.114991, 5.339251], [2.032436, 4.332841, 3.21257], [4.76922, 7.453279, 5.315918], [3.395908, 6.647746, 3.182224], [4.759841, 2.743291, 5.36512], [3.399234, 1.97564, 3.221279], [6.088373, 5.031912, 5.288662], [4.727035, 4.310366, 3.203161], [7.369325, 7.462649, 5.316503], [6.082201, 6.64078, 3.224191], [1.530126, 5.043136, 16.115482], [6.673588, 7.184978, 18.225622], [4.039669, 4.070057, 16.118487], [2.489797, 3.851593, 18.252466], [7.925754, 10.073951, 16.134712], [6.375124, 9.906801, 18.189666], [3.66809, 6.725406, 16.140739], [2.125283, 6.468551, 18.201953], [6.18271, 5.722132, 16.143165], [4.661313, 5.544233, 18.273199], [3.285354, 9.416169, 16.100107], [0.416734, 2.141605, 18.21412], [5.780229, 8.416187, 16.133762], [4.257736, 8.169572, 18.232619], [1.549224, 5.049625, 11.85374], [6.744457, 7.173854, 14.006943], [4.054473, 4.050647, 11.844917], [2.507241, 3.82872, 14.003605], [7.910844, 10.067573, 11.860994], [6.368734, 9.854477, 14.011397], [3.661501, 6.720672, 11.840802], [2.120823, 6.497823, 14.005657], [6.172593, 5.725614, 11.855891], [4.633011, 5.502563, 14.019895], [1.923936, 2.368489, 11.849815], [0.383732, 2.155296, 13.99988], [5.786143, 8.393932, 11.855855], [4.23963, 8.171379, 14.016644], [1.622238, 5.03875, 7.640122], [6.764555, 7.179211, 9.741753], [4.036976, 4.044691, 7.632622], [2.513121, 3.805672, 9.728886], [7.878681, 10.081303, 7.640669], [5.010843, 2.807336, 9.762901], [3.637635, 6.68282, 7.584277], [2.112224, 6.502581, 9.719521], [6.159208, 5.759993, 7.656279], [4.624528, 5.495915, 9.721134], [1.912095, 2.314523, 7.671173], [0.364678, 2.149043, 9.725783], [5.803502, 8.370088, 7.613211], [4.252063, 8.153317, 9.739669]]}}, {"cell": "Σ7(0001) twist boundary with one Ge", "site": "in place of one Ru, 0.2 Å from site 6, 10 neighbours at 2.47–2.81 Å and the next at 3.19", "energy_from_the_grain_eV": -0.769, "k_mesh": [5, 5, 1], "energy_eV": -493225.1657104787, "stress_GPa": [[0.3511, -0.0118, 0.0631], [-0.0118, 0.3655, 0.1975], [0.0631, 0.1975, -0.7223]], "total_site_moment_bohr_magnetons": 0.0, "start_made_by": "relaxation in the learned potential PET-OMat", "start_angstrom": {"symbols": ["Ru", "Ge", "Ru", "Ru", "Ru", "Ru", "Ru", "Ru", "Ru", "Ru", "Ru", "Ru", "Ru", "Ru", "Ru", "Ru", "Ru", "Ru", "Ru", "Ru", "Ru", "Ru", "Ru", "Ru", "Ru", "Ru", "Ru", "Ru", "Ru", "Ru", "Ru", "Ru", "Ru", "Ru", "Ru", "Ru", "Ru", "Ru", "Ru", "Ru", "Ru", "Ru", "Ru", "Ru", "Ru", "Ru", "Ru", "Ru", "Ru", "Ru", "Ru", "Ru", "Ru", "Ru", "Ru", "Ru", "Ru", "Ru", "Ru", "Ru", "Ru", "Ru", "Ru", "Ru", "Ru", "Ru", "Ru", "Ru", "Ru", "Ru", "Ru", "Ru", "Ru", "Ru", "Ru", "Ru", "Ru", "Ru", "Ru", "Ru", "Ru", "Ru", "Ru", "Ru"], "cell": [[6.75925, 2.341473, 0.0], [1.35185, 7.024419, 0.0], [0.225308, 2.809767, 25.827049]], "positions": [[1.126562, 3.197827, 22.673164], [6.444653, 4.811725, 20.610923], [2.465842, 5.533277, 22.644004], [1.151658, 4.795934, 20.493791], [3.814989, 7.87833, 22.686942], [2.502835, 7.0661, 20.551294], [5.174527, 10.196973, 22.634146], [3.835533, 9.459861, 20.537134], [5.149548, 5.539407, 22.696138], [3.709612, 4.709453, 20.523791], [6.511468, 7.849081, 22.668648], [5.145262, 7.120057, 20.512232], [7.879556, 10.195447, 22.669121], [6.510802, 9.374498, 20.565148], [0.884659, 0.382359, 1.100817], [7.866704, 11.777687, 24.759809], [2.244613, 2.729925, 1.099708], [1.117657, 4.754386, 24.781307], [3.589851, 5.070674, 1.110276], [2.466948, 7.091773, 24.788189], [4.943984, 7.41218, 1.097674], [3.818911, 9.436637, 24.771618], [4.944464, 2.727329, 1.117049], [3.814009, 4.743077, 24.770801], [6.297832, 5.059487, 1.102101], [5.163041, 7.093631, 24.776251], [7.639456, 7.410898, 1.091553], [6.51826, 9.425574, 24.785346], [2.214546, 7.429027, 5.324332], [7.638959, 8.985981, 3.227401], [2.313167, 2.786083, 5.306121], [0.910115, 1.94646, 3.229886], [3.578897, 5.098729, 5.300236], [2.23833, 4.304161, 3.227892], [4.944437, 7.379835, 5.346765], [3.587942, 6.644882, 3.186734], [4.928616, 2.742056, 5.385659], [3.599638, 1.93822, 3.225308], [6.312446, 5.007985, 5.318525], [4.943247, 4.290266, 3.225895], [7.603234, 7.437753, 5.26356], [6.27687, 6.617631, 3.225101], [1.349594, 5.064655, 16.097919], [6.531032, 7.200086, 18.223544], [3.846079, 4.092489, 16.109846], [2.332108, 3.865854, 18.259552], [7.713293, 10.098416, 16.146511], [6.134743, 9.906022, 18.195507], [3.463282, 6.745599, 16.142579], [1.878805, 6.5088, 18.199584], [5.998808, 5.745906, 16.147513], [4.474312, 5.608715, 18.208306], [3.095229, 9.433239, 16.124438], [0.23011, 2.15751, 18.235236], [5.589587, 8.426632, 16.136941], [4.074931, 8.156401, 18.273111], [1.353216, 5.067792, 11.858937], [6.551053, 7.192555, 14.010068], [3.856956, 4.065962, 11.855843], [2.312663, 3.842934, 14.007337], [7.71884, 10.085102, 11.868441], [6.17291, 9.872234, 14.016545], [3.471926, 6.741136, 11.844511], [1.92466, 6.522506, 14.009553], [5.975986, 5.746902, 11.860971], [4.441294, 5.524441, 14.016593], [1.728002, 2.38796, 11.854075], [0.19117, 2.173614, 14.006968], [5.590047, 8.414318, 11.852534], [4.044399, 8.191361, 14.030434], [1.396608, 5.070026, 7.687328], [6.563846, 7.192986, 9.732537], [3.838132, 4.012815, 7.631164], [2.316484, 3.813436, 9.733487], [7.734837, 10.084263, 7.627254], [4.830913, 2.838977, 9.771631], [3.498572, 6.713554, 7.581621], [1.93054, 6.527083, 9.738314], [5.9297, 5.806459, 7.64696], [4.423667, 5.498401, 9.728527], [1.684614, 2.327695, 7.652215], [0.161763, 2.167263, 9.740064], [5.608102, 8.406085, 7.653829], [4.044658, 8.180461, 9.731315]]}, "relaxed_by_dft_angstrom": {"symbols": ["Ru", "Ge", "Ru", "Ru", "Ru", "Ru", "Ru", "Ru", "Ru", "Ru", "Ru", "Ru", "Ru", "Ru", "Ru", "Ru", "Ru", "Ru", "Ru", "Ru", "Ru", "Ru", "Ru", "Ru", "Ru", "Ru", "Ru", "Ru", "Ru", "Ru", "Ru", "Ru", "Ru", "Ru", "Ru", "Ru", "Ru", "Ru", "Ru", "Ru", "Ru", "Ru", "Ru", "Ru", "Ru", "Ru", "Ru", "Ru", "Ru", "Ru", "Ru", "Ru", "Ru", "Ru", "Ru", "Ru", "Ru", "Ru", "Ru", "Ru", "Ru", "Ru", "Ru", "Ru", "Ru", "Ru", "Ru", "Ru", "Ru", "Ru", "Ru", "Ru", "Ru", "Ru", "Ru", "Ru", "Ru", "Ru", "Ru", "Ru", "Ru", "Ru", "Ru", "Ru"], "cell": [[6.75925, 2.341473, 0.0], [1.35185, 7.024419, 0.0], [0.225308, 2.809767, 25.827049]], "positions": [[1.11595, 3.204864, 22.679506], [6.445303, 4.816081, 20.625818], [2.455429, 5.543574, 22.646209], [1.157815, 4.796588, 20.492797], [3.81325, 7.883413, 22.675851], [2.47834, 7.08439, 20.56219], [5.159003, 10.205618, 22.638193], [3.836524, 9.449588, 20.509165], [5.138432, 5.547495, 22.694634], [3.701021, 4.716498, 20.535077], [6.504418, 7.850304, 22.668492], [5.137387, 7.130185, 20.506316], [7.868727, 10.208327, 22.671294], [6.496377, 9.381286, 20.571295], [0.876058, 0.385346, 1.106943], [7.859754, 11.782677, 24.761325], [2.234859, 2.731351, 1.103205], [1.10658, 4.765518, 24.77874], [3.584893, 5.073358, 1.101027], [2.463749, 7.098273, 24.795092], [4.935938, 7.411313, 1.090849], [3.812459, 9.441731, 24.771845], [4.933797, 2.730826, 1.11663], [3.799811, 4.747013, 24.778607], [6.289641, 5.059208, 1.093932], [5.149605, 7.102222, 24.78232], [7.629359, 7.410786, 1.093987], [6.508366, 9.430248, 24.784772], [2.225927, 7.429878, 5.331129], [7.634512, 8.981425, 3.220229], [2.296807, 2.769295, 5.291257], [0.89903, 1.943451, 3.22907], [3.571941, 5.087967, 5.315744], [2.229104, 4.308002, 3.234044], [4.932954, 7.389901, 5.333006], [3.585106, 6.637809, 3.187643], [4.931916, 2.749387, 5.385464], [3.593546, 1.938554, 3.223802], [6.304604, 4.995671, 5.309307], [4.930556, 4.289256, 3.233837], [7.580756, 7.431586, 5.290581], [6.271395, 6.613637, 3.226226], [1.356325, 5.051205, 16.096423], [6.524686, 7.202019, 18.214792], [3.849086, 4.083091, 16.111215], [2.349302, 3.867926, 18.259354], [7.723807, 10.090117, 16.149943], [6.141158, 9.885639, 18.189257], [3.476087, 6.735063, 16.140306], [1.89026, 6.492993, 18.196196], [6.00612, 5.735702, 16.148963], [4.480345, 5.585157, 18.233439], [3.104326, 9.429, 16.126521], [0.239327, 2.139286, 18.245712], [5.595533, 8.42283, 16.14081], [4.088573, 8.140187, 18.252148], [1.357718, 5.068922, 11.859022], [6.562148, 7.18618, 14.009549], [3.864543, 4.064591, 11.856714], [2.321281, 3.838911, 13.996827], [7.727895, 10.086171, 11.863567], [6.184582, 9.869124, 14.013079], [3.481735, 6.739921, 11.84723], [1.930648, 6.51952, 14.0119], [5.982832, 5.744138, 11.861619], [4.452267, 5.520154, 14.016685], [1.73293, 2.386756, 11.854123], [0.200434, 2.167611, 14.004236], [5.596218, 8.414267, 11.854668], [4.054151, 8.186896, 14.02446], [1.416628, 5.072839, 7.668428], [6.577554, 7.19841, 9.730526], [3.856704, 4.02604, 7.63464], [2.323028, 3.822455, 9.734347], [7.724811, 10.102962, 7.625207], [4.834266, 2.837762, 9.771021], [3.498002, 6.736782, 7.586862], [1.93628, 6.528663, 9.738233], [5.942384, 5.805997, 7.651809], [4.432883, 5.504199, 9.728515], [1.696888, 2.332329, 7.657166], [0.172427, 2.171624, 9.734663], [5.609007, 8.40345, 7.644663], [4.054975, 8.180512, 9.72975]]}}, {"cell": "Σ7(0001) twist boundary with one Ge", "site": "in place of one Ru, with the grains slid, 12 neighbours at 2.64–2.73 Å and the next at 3.76", "energy_from_the_grain_eV": -0.283, "k_mesh": [5, 5, 1], "energy_eV": -493224.6795008627, "stress_GPa": [[0.5336, 0.0184, 0.0079], [0.0184, 0.4973, 0.3207], [0.0079, 0.3207, -0.7721]], "total_site_moment_bohr_magnetons": 0.0, "start_made_by": "relaxation in the learned potential PET-OMat", "start_angstrom": {"symbols": ["Ru", "Ru", "Ru", "Ru", "Ru", "Ru", "Ru", "Ru", "Ru", "Ru", "Ru", "Ru", "Ru", "Ru", "Ru", "Ru", "Ru", "Ru", "Ru", "Ru", "Ru", "Ru", "Ru", "Ru", "Ru", "Ru", "Ru", "Ru", "Ru", "Ru", "Ru", "Ru", "Ru", "Ru", "Ru", "Ru", "Ru", "Ru", "Ru", "Ru", "Ru", "Ru", "Ru", "Ru", "Ru", "Ru", "Ru", "Ru", "Ru", "Ru", "Ru", "Ru", "Ru", "Ru", "Ru", "Ru", "Ru", "Ru", "Ru", "Ru", "Ru", "Ru", "Ru", "Ru", "Ru", "Ru", "Ru", "Ru", "Ru", "Ru", "Ru", "Ru", "Ru", "Ru", "Ru", "Ru", "Ru", "Ru", "Ru", "Ge", "Ru", "Ru", "Ru", "Ru"], "cell": [[6.75925, 2.341473, 0.0], [1.35185, 7.024419, 0.0], [0.225308, 2.809767, 25.827049]], "positions": [[1.561034, 3.422764, 22.676112], [6.977117, 5.049655, 20.563449], [2.886163, 5.749051, 22.643831], [1.520651, 4.992596, 20.558602], [4.212648, 8.119414, 22.675948], [2.837996, 7.243112, 20.549254], [5.598299, 10.422069, 22.660178], [4.265492, 9.652155, 20.540514], [5.610416, 5.776714, 22.647018], [4.277879, 4.956446, 20.607616], [6.942477, 8.124876, 22.638205], [5.54956, 7.357228, 20.592266], [8.302496, 10.462294, 22.637771], [6.998836, 9.669335, 20.470417], [1.314866, 0.621797, 1.099915], [8.297478, 12.021513, 24.774084], [2.667526, 2.965417, 1.087731], [1.537424, 4.991261, 24.770171], [4.018898, 5.306721, 1.125978], [2.890332, 7.327778, 24.772486], [5.372085, 7.646536, 1.105032], [4.244304, 9.669982, 24.782302], [5.366437, 2.967765, 1.096139], [4.250332, 4.985846, 24.769766], [6.720315, 5.309764, 1.09027], [5.589234, 7.333547, 24.760402], [8.074866, 7.654062, 1.089713], [6.951186, 9.674719, 24.766891], [2.631548, 7.64399, 5.329271], [8.067288, 9.236904, 3.223092], [2.686477, 2.953065, 5.342085], [1.312401, 2.192274, 3.190981], [4.025096, 5.313117, 5.417753], [2.676858, 4.512944, 3.222182], [5.383098, 7.579124, 5.284331], [4.000415, 6.870128, 3.219212], [5.293954, 2.98824, 5.257082], [3.995201, 2.178007, 3.224361], [6.721992, 5.359334, 5.334253], [5.381248, 4.544618, 3.212524], [8.142104, 7.715428, 5.27475], [6.748298, 6.867469, 3.222635], [0.937764, 4.861258, 16.123609], [6.193702, 6.895126, 18.206454], [3.418212, 3.831975, 16.143679], [1.86234, 3.584161, 18.285882], [7.277189, 9.841848, 16.104196], [5.689228, 9.642259, 18.248677], [3.026242, 6.537704, 16.13075], [1.511744, 6.33531, 18.279751], [5.54874, 5.502369, 16.145235], [3.967304, 5.319431, 18.151901], [2.647673, 9.179865, 16.155772], [-0.287171, 1.927246, 18.207981], [5.18528, 8.17815, 16.143578], [3.684085, 8.030408, 18.270022], [0.919703, 4.824743, 11.866186], [6.131224, 6.95135, 14.014371], [3.424189, 3.823557, 11.883565], [1.877532, 3.60334, 14.040793], [7.290035, 9.849075, 11.866624], [5.736874, 9.627967, 14.020487], [3.037757, 6.509454, 11.887373], [1.495326, 6.283811, 14.006973], [5.55204, 5.501244, 11.892015], [4.003493, 5.283906, 14.007087], [1.303311, 2.154946, 11.857994], [-0.239972, 1.936009, 14.018629], [5.158619, 8.179798, 11.860205], [3.62241, 7.962863, 14.034091], [0.853718, 4.759858, 7.661839], [6.10503, 6.971631, 9.731958], [3.43287, 3.820799, 7.600782], [1.855712, 3.571541, 9.731582], [7.378782, 9.821774, 7.673335], [4.432561, 2.604502, 9.735941], [3.039172, 6.482393, 7.631998], [1.476858, 6.235118, 9.731156], [5.538306, 5.493266, 7.600748], [4.004697, 5.274777, 9.758782], [1.303628, 2.148273, 7.50442], [-0.203523, 1.922259, 9.730137], [5.136796, 8.251349, 7.676808], [3.599737, 7.985206, 9.732249]]}, "relaxed_by_dft_angstrom": {"symbols": ["Ru", "Ru", "Ru", "Ru", "Ru", "Ru", "Ru", "Ru", "Ru", "Ru", "Ru", "Ru", "Ru", "Ru", "Ru", "Ru", "Ru", "Ru", "Ru", "Ru", "Ru", "Ru", "Ru", "Ru", "Ru", "Ru", "Ru", "Ru", "Ru", "Ru", "Ru", "Ru", "Ru", "Ru", "Ru", "Ru", "Ru", "Ru", "Ru", "Ru", "Ru", "Ru", "Ru", "Ru", "Ru", "Ru", "Ru", "Ru", "Ru", "Ru", "Ru", "Ru", "Ru", "Ru", "Ru", "Ru", "Ru", "Ru", "Ru", "Ru", "Ru", "Ru", "Ru", "Ru", "Ru", "Ru", "Ru", "Ru", "Ru", "Ru", "Ru", "Ru", "Ru", "Ru", "Ru", "Ru", "Ru", "Ru", "Ru", "Ge", "Ru", "Ru", "Ru", "Ru"], "cell": [[6.75925, 2.341473, 0.0], [1.35185, 7.024419, 0.0], [0.225308, 2.809767, 25.827049]], "positions": [[1.552907, 3.41047, 22.680024], [6.962404, 5.007876, 20.57411], [2.88818, 5.739197, 22.644532], [1.53322, 4.995863, 20.542491], [4.226643, 8.103307, 22.673531], [2.832669, 7.261415, 20.553995], [5.593478, 10.41882, 22.663528], [4.243692, 9.630351, 20.523017], [5.600037, 5.761871, 22.646952], [4.266913, 4.939283, 20.594776], [6.942237, 8.102135, 22.637161], [5.565444, 7.337645, 20.580076], [8.301977, 10.445727, 22.640711], [6.998565, 9.638985, 20.51639], [1.314263, 0.613458, 1.107458], [8.300925, 12.003367, 24.78253], [2.660734, 2.953244, 1.097397], [1.533533, 4.978784, 24.760775], [4.0173, 5.294227, 1.112948], [2.888577, 7.312152, 24.769094], [5.373273, 7.629035, 1.100472], [4.243375, 9.658767, 24.773708], [5.36241, 2.953709, 1.089308], [4.245921, 4.974806, 24.78403], [6.721418, 5.292704, 1.101187], [5.589124, 7.324967, 24.773328], [8.075622, 7.638127, 1.097073], [6.950719, 9.661936, 24.769695], [2.64441, 7.632849, 5.332108], [8.068193, 9.218202, 3.228112], [2.676662, 2.94083, 5.329156], [1.3119, 2.175864, 3.190386], [4.015764, 5.299526, 5.398256], [2.676153, 4.508803, 3.220116], [5.375455, 7.570657, 5.291512], [4.006142, 6.851141, 3.21774], [5.30177, 2.985711, 5.290941], [4.000938, 2.162373, 3.227869], [6.72666, 5.320028, 5.331064], [5.368082, 4.527064, 3.221951], [8.130681, 7.67851, 5.287995], [6.739315, 6.850546, 3.224165], [0.935552, 4.86381, 16.115461], [6.176868, 6.938328, 18.204244], [3.416724, 3.853813, 16.143827], [1.88584, 3.600773, 18.276804], [7.286476, 9.858709, 16.107084], [5.697266, 9.649052, 18.237897], [3.031036, 6.541755, 16.119832], [1.502089, 6.331955, 18.268101], [5.549831, 5.514553, 16.136847], [3.982903, 5.325498, 18.186803], [2.654425, 9.196244, 16.160859], [-0.265167, 1.935583, 18.21324], [5.181992, 8.192798, 16.142349], [3.668961, 8.038117, 18.25963], [0.908566, 4.838343, 11.856461], [6.139789, 6.968552, 14.013596], [3.423329, 3.836352, 11.895963], [1.875391, 3.616173, 14.030581], [7.299076, 9.859847, 11.857786], [5.739503, 9.644548, 14.021053], [3.036695, 6.523226, 11.89324], [1.493475, 6.299533, 14.0138], [5.560421, 5.51394, 11.90486], [4.002537, 5.298857, 13.992217], [1.302684, 2.170695, 11.848276], [-0.236394, 1.942453, 14.021062], [5.160821, 8.20082, 11.865074], [3.627354, 7.981645, 14.024846], [0.863868, 4.772581, 7.652335], [6.102458, 6.994625, 9.726543], [3.44388, 3.848611, 7.601598], [1.865038, 3.594489, 9.725186], [7.377047, 9.846292, 7.652882], [4.432692, 2.620579, 9.728105], [3.036709, 6.492575, 7.598566], [1.478088, 6.25338, 9.732713], [5.53854, 5.521655, 7.599034], [4.006809, 5.289194, 9.776053], [1.302239, 2.164271, 7.572292], [-0.218726, 1.941968, 9.723215], [5.129994, 8.263311, 7.654248], [3.607183, 7.987141, 9.725957]]}}], "run_times": ["r²SCAN lattice constants in the DFT code (2 atoms): 54 s on 16 vCPUs (Intel Xeon).", "r²SCAN equation of state in the DFT code (2 atoms): 19 s on 16 vCPUs (AMD EPYC).", "vibrations with the learned potential PET-OMat (96 atoms): 56 s on 16 vCPUs (AMD EPYC).", "search for sites, and vibrations, with the learned potential PET-OMat, 4 runs (80 to 96 atoms): 72 to 196 s each on 16 vCPUs (AMD EPYC).", "r²SCAN relaxation, 13 runs (80 to 96 atoms): 39 to 1,203 s each on 16 vCPUs (AMD EPYC, Intel Xeon).", "search for the boundary's structure with the learned potential PET-OMat, 3 runs (80 to 88 atoms): 65 to 67 s each on 16 vCPUs (AMD EPYC)."]}